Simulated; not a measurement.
{"series": "dissociative adsorption, as the reaction changes (crystal: Ge; face: (110); cover of the other sites: H; at two bonded surface atoms (bare Ge and bare Ge))", "what_changes": "the reaction", "about": "These values are gathered from the members' own records, and the series may have further members that aren't given here. A pair of members is compared in the methods that have both. The methods disagree on it if two put it in opposite orders, each by more than any stated margin, and it's otherwise too close to tell if one is within that margin. Signs are counted likewise. A percentage is null where the mean size is within the margin. Agreement between methods doesn't show that they're right.", "quantities": [{"quantity": "the barrier from the lowest earlier minimum on the surface to the saddle, in eV", "methods_and_checks": [{"for": ["Al(CH₃)₃(g) → Al(CH₃)₂* + CH₃*", "AlCl₃(g) → AlCl₂* + Cl*", "AsCl₃(g) → AsCl₂* + Cl*", "AsH₂C(CH₃)₃(g) → AsHC(CH₃)₃* + H*", "AsH₃(g) → AsH₂* + H*", "B(CH₃)₃(g) → B(CH₃)₂* + CH₃*", "BCl₃(g) → BCl₂* + Cl*", "BH₃(g) → BH₂* + H*", "Ga(CH₃)₃(g) → Ga(CH₃)₂* + CH₃*", "Ga(C₂H₅)₃(g) → Ga(C₂H₅)₂* + C₂H₅*", "GeCl₄(g) → GeCl₃* + Cl*", "GeH₃CH₃(g) → GeH₂CH₃* + H*", "GeH₃Cl(g) → GeH₃* + Cl*", "GeH₃C₄H₉(g) → GeH₂C₄H₉* + H*", "GeH₃SiH₃(g) → GeH₂SiH₃* + H*", "GeH₃SiH₃(g) → GeH₃* + SiH₃*", "GeH₄(g) → GeH₃* + H*", "Ge₂H₆(g) → GeH₃* + GeH₃*", "Ge₂H₆(g) → Ge₂H₅* + H*", "H₂O(g) → OH* + H*", "H₂S(g) → SH* + H*", "H₂Se(g) → SeH* + H*", "In(CH₃)₃(g) → In(CH₃)₂* + CH₃*", "NH₃(g) → NH₂* + H*", "P(SiH₃)₃(g) → P(SiH₃)₂* + SiH₃*", "PCl₃(g) → PCl₂* + Cl*", "PH₂C(CH₃)₃(g) → PHC(CH₃)₃* + H*", "PH₃(g) → PH₂* + H*", "Sb(CH₃)₃(g) → Sb(CH₃)₂* + CH₃*", "SbCl₃(g) → SbCl₂* + Cl*", "SbH₃(g) → SbH₂* + H*", "Si(SiH₃)₄(g) → Si(SiH₃)₃* + SiH₃*", "SiCl₄(g) → SiCl₃* + Cl*", "SiF₄(g) → SiF₃* + F*", "SiHCl₃(g) → SiCl₃* + H*", "SiHCl₃(g) → SiHCl₂* + Cl*", "SiH₂Br₂(g) → SiH₂Br* + Br*", "SiH₂Cl₂(g) → SiHCl₂* + H*", "SiH₂Cl₂(g) → SiH₂Cl* + Cl*", "SiH₂I₂(g) → SiH₂I* + I*", "SiH₃CH₃(g) → SiH₂CH₃* + H*", "SiH₃CH₃(g) → SiH₃* + CH₃*", "SiH₃Cl(g) → SiH₂Cl* + H*", "SiH₃Cl(g) → SiH₃* + Cl*", "SiH₄(g) → SiH₃* + H*", "Si₂Cl₆(g) → Si₂Cl₅* + Cl*", "Si₂H₆(g) → SiH₃* + SiH₃*", "Si₂H₆(g) → Si₂H₅* + H*", "Si₃H₈(g) → SiH(SiH₃)₂* + H*", "Si₃H₈(g) → Si₂H₅* + SiH₃*", "Si₃H₈(g) → Si₃H₇* + H*", "Si₄H₁₀(g) → Si₂H₅* + Si₂H₅*", "SnCl₄(g) → SnCl₃* + Cl*", "SnH₄(g) → SnH₃* + H*"], "about": "Plane-wave PAW DFT on slabs in the DFT code, with no zero-point terms. A learned potential proposed the structures, r²SCAN+rVV10 converged them, and any other method is a single point on those. This sort of step missed our check against measurements. Against 3 measured activation energies of hydrides' and HCl's sticking on Si(001) and Ge(001), with zero-point terms added and the lowest of our mechanisms for each, r²SCAN+rVV10 was off by 0.33 eV on average (98% of their mean size), and too low in each. On the same structures the error was 0.26 eV (77%) in HSE06-D3(BJ), 0.21 eV (62%) in rev-vdW-DF2, 0.19 eV (57%) in RPBE. An apparent activation energy of sticking is only a rough measure of the saddle's energy from the gas. RPBE has no dispersion term, so can put a state that dispersion binds, as it does a large adsorbed molecule, far too high. The methods' agreement is therefore also counted without it. A value “on a cluster” is a hybrid's on the slab, corrected to the named method on a cluster that is cut from it, and so isn't independent of that hybrid's."}, {"for": ["B₂H₆(g) → BH₃* + BH₃(g)", "GaCl₃(g) → GaCl₂* + Cl*", "InCl₃(g) → InCl₂* + Cl*", "PH₂C(CH₃)₃(g) → PH₂* + C(CH₃)₃*", "Si₂Cl₆(g) → SiCl₃* + SiCl₃*"], "about": "Plane-wave PAW DFT on slabs in the DFT code, with no zero-point terms. A learned potential proposed the structures, r²SCAN+rVV10 converged them, and any other method is a single point on those. This sort of step missed our check against measurements. Against 3 measured activation energies of hydrides' and HCl's sticking on Si(001) and Ge(001), with zero-point terms added and the lowest of our mechanisms for each, r²SCAN+rVV10 was off by 0.33 eV on average (98% of their mean size), and too low in each. On the same structures the error was 0.26 eV (77%) in HSE06-D3(BJ), 0.21 eV (62%) in rev-vdW-DF2, 0.19 eV (57%) in RPBE. An apparent activation energy of sticking is only a rough measure of the saddle's energy from the gas. RPBE has no dispersion term, so can put a state that dispersion binds, as it does a large adsorbed molecule, far too high. The methods' agreement is therefore also counted without it."}], "members": [{"member": "Al(CH₃)₃(g) → Al(CH₃)₂* + CH₃*", "note": "Its own record lists a doubt. Its saddle is very loose, or another motion's.", "r²SCAN+rVV10": 0.06, "HSE06-D3(BJ)": 0.05, "rev-vdW-DF2": 0.09, "RPBE": 0.15, "ωB97M-V on a cluster": 0.05}, {"member": "AlCl₃(g) → AlCl₂* + Cl*", "r²SCAN+rVV10": 0.25, "HSE06-D3(BJ)": 0.21, "rev-vdW-DF2": 0.24, "RPBE": 0.24, "ωB97M-V on a cluster": 0.22}, {"member": "AsCl₃(g) → AsCl₂* + Cl*", "r²SCAN+rVV10": 0.08, "HSE06-D3(BJ)": 0.14, "rev-vdW-DF2": 0.05, "RPBE": 0.09, "ωB97M-V on a cluster": 0.27}, {"member": "AsH₂C(CH₃)₃(g) → AsHC(CH₃)₃* + H*", "r²SCAN+rVV10": 0.71, "HSE06-D3(BJ)": 0.84, "rev-vdW-DF2": 0.73, "RPBE": 0.67, "ωB97M-V on a cluster": 1.11}, {"member": "AsH₃(g) → AsH₂* + H*", "r²SCAN+rVV10": 0.66, "CCSD(T) on a cluster": 0.85, "HSE06-D3(BJ)": 0.75, "rev-vdW-DF2": 0.7, "RPBE": 0.69, "ωB97M-V on a cluster": 0.99}, {"member": "B(CH₃)₃(g) → B(CH₃)₂* + CH₃*", "r²SCAN+rVV10": 0.69, "HSE06-D3(BJ)": 0.76, "rev-vdW-DF2": 0.86, "RPBE": 1.21, "ωB97M-V on a cluster": 0.86}, {"member": "BCl₃(g) → BCl₂* + Cl*", "note": "Its own record lists a doubt.", "r²SCAN+rVV10": 0.07, "HSE06-D3(BJ)": 0.07, "rev-vdW-DF2": 0.07, "RPBE": 0.0, "ωB97M-V on a cluster": 0.13}, {"member": "BH₃(g) → BH₂* + H*", "r²SCAN+rVV10": 0.23, "CCSD(T) on a cluster": 0.19, "HSE06-D3(BJ)": 0.21, "rev-vdW-DF2": 0.29, "RPBE": 0.3, "ωB97M-V on a cluster": 0.17}, {"member": "B₂H₆(g) → BH₃* + BH₃(g)", "note": "Only a part of the step has a saddle."}, {"member": "Ga(CH₃)₃(g) → Ga(CH₃)₂* + CH₃*", "note": "A path with no barrier was found."}, {"member": "Ga(C₂H₅)₃(g) → Ga(C₂H₅)₂* + C₂H₅*", "note": "Its own record lists a doubt.", "r²SCAN+rVV10": 0.16, "HSE06-D3(BJ)": 0.17, "rev-vdW-DF2": 0.26, "RPBE": 0.27, "ωB97M-V on a cluster": 0.25}, {"member": "GaCl₃(g) → GaCl₂* + Cl*", "note": "No path was found."}, {"member": "GeCl₄(g) → GeCl₃* + Cl*", "r²SCAN+rVV10": 0.25, "HSE06-D3(BJ)": 0.29, "rev-vdW-DF2": 0.25, "RPBE": 0.44, "ωB97M-V on a cluster": 0.35}, {"member": "GeH₃CH₃(g) → GeH₂CH₃* + H*", "r²SCAN+rVV10": 0.75, "HSE06-D3(BJ)": 0.79, "rev-vdW-DF2": 0.84, "RPBE": 0.82, "ωB97M-V on a cluster": 0.9}, {"member": "GeH₃Cl(g) → GeH₃* + Cl*", "r²SCAN+rVV10": 0.36, "HSE06-D3(BJ)": 0.37, "rev-vdW-DF2": 0.42, "RPBE": 0.44, "ωB97M-V on a cluster": 0.49}, {"member": "GeH₃C₄H₉(g) → GeH₂C₄H₉* + H*", "r²SCAN+rVV10": 0.69, "HSE06-D3(BJ)": 0.72, "rev-vdW-DF2": 0.78, "RPBE": 0.87, "ωB97M-V on a cluster": 0.83}, {"member": "GeH₃SiH₃(g) → GeH₂SiH₃* + H*", "r²SCAN+rVV10": 0.68, "HSE06-D3(BJ)": 0.7, "rev-vdW-DF2": 0.76, "RPBE": 0.74, "ωB97M-V on a cluster": 0.84}, {"member": "GeH₃SiH₃(g) → GeH₃* + SiH₃*", "note": "Its own record lists a doubt.", "r²SCAN+rVV10": 0.58, "HSE06-D3(BJ)": 0.58, "rev-vdW-DF2": 0.67, "RPBE": 0.73, "ωB97M-V on a cluster": 0.71}, {"member": "GeH₄(g) → GeH₃* + H*", "r²SCAN+rVV10": 0.79, "CCSD(T) on a cluster": 0.94, "HSE06-D3(BJ)": 0.84, "rev-vdW-DF2": 0.89, "RPBE": 0.87, "ωB97M-V on a cluster": 0.98}, {"member": "Ge₂H₆(g) → GeH₃* + GeH₃*", "note": "Its own record lists a doubt.", "r²SCAN+rVV10": 0.79, "HSE06-D3(BJ)": 0.79, "rev-vdW-DF2": 0.82, "RPBE": 0.9, "ωB97M-V on a cluster": 0.95}, {"member": "Ge₂H₆(g) → Ge₂H₅* + H*", "r²SCAN+rVV10": 0.7, "HSE06-D3(BJ)": 0.74, "rev-vdW-DF2": 0.77, "RPBE": 0.76, "ωB97M-V on a cluster": 0.86}, {"member": "H₂O(g) → OH* + H*", "r²SCAN+rVV10": 1.04, "CCSD(T) on a cluster": 1.22, "HSE06-D3(BJ)": 1.2, "rev-vdW-DF2": 1.18, "RPBE": 1.2, "ωB97M-V on a cluster": 1.31}, {"member": "H₂S(g) → SH* + H*", "r²SCAN+rVV10": 0.4, "CCSD(T) on a cluster": 0.6, "HSE06-D3(BJ)": 0.51, "rev-vdW-DF2": 0.51, "RPBE": 0.47, "ωB97M-V on a cluster": 0.72}, {"member": "H₂Se(g) → SeH* + H*", "r²SCAN+rVV10": 0.21, "CCSD(T) on a cluster": 0.36, "HSE06-D3(BJ)": 0.28, "rev-vdW-DF2": 0.29, "RPBE": 0.27, "ωB97M-V on a cluster": 0.48}, {"member": "In(CH₃)₃(g) → In(CH₃)₂* + CH₃*", "r²SCAN+rVV10": 0.07, "HSE06-D3(BJ)": 0.1, "rev-vdW-DF2": 0.17, "RPBE": 0.26, "ωB97M-V on a cluster": 0.17}, {"member": "InCl₃(g) → InCl₂* + Cl*", "note": "A path with no barrier was found."}, {"member": "NH₃(g) → NH₂* + H*", "r²SCAN+rVV10": 1.49, "CCSD(T) on a cluster": 1.64, "HSE06-D3(BJ)": 1.63, "rev-vdW-DF2": 1.58, "RPBE": 1.59, "ωB97M-V on a cluster": 1.75}, {"member": "P(SiH₃)₃(g) → P(SiH₃)₂* + SiH₃*", "r²SCAN+rVV10": 0.33, "HSE06-D3(BJ)": 0.36, "rev-vdW-DF2": 0.43, "RPBE": 0.4, "ωB97M-V on a cluster": 0.51}, {"member": "PCl₃(g) → PCl₂* + Cl*", "note": "Its own record lists a doubt.", "r²SCAN+rVV10": 0.41, "HSE06-D3(BJ)": 0.57, "rev-vdW-DF2": 0.35, "RPBE": 0.29, "ωB97M-V on a cluster": 0.64}, {"member": "PH₂C(CH₃)₃(g) → PHC(CH₃)₃* + H*", "r²SCAN+rVV10": 0.98, "HSE06-D3(BJ)": 1.12, "rev-vdW-DF2": 1.02, "RPBE": 0.94, "ωB97M-V on a cluster": 1.37}, {"member": "PH₂C(CH₃)₃(g) → PH₂* + C(CH₃)₃*", "note": "No path was found."}, {"member": "PH₃(g) → PH₂* + H*", "r²SCAN+rVV10": 0.81, "CCSD(T) on a cluster": 1.04, "HSE06-D3(BJ)": 0.93, "rev-vdW-DF2": 0.88, "RPBE": 0.85, "ωB97M-V on a cluster": 1.17}, {"member": "Sb(CH₃)₃(g) → Sb(CH₃)₂* + CH₃*", "note": "Its own record lists a doubt.", "r²SCAN+rVV10": 1.59, "HSE06-D3(BJ)": 1.68, "rev-vdW-DF2": 1.45, "RPBE": 1.6, "ωB97M-V on a cluster": 1.66}, {"member": "SbCl₃(g) → SbCl₂* + Cl*", "note": "A path with no barrier was found."}, {"member": "SbH₃(g) → SbH₂* + H*", "r²SCAN+rVV10": 0.55, "CCSD(T) on a cluster": 0.7, "HSE06-D3(BJ)": 0.63, "rev-vdW-DF2": 0.59, "RPBE": 0.59, "ωB97M-V on a cluster": 0.88}, {"member": "Si(SiH₃)₄(g) → Si(SiH₃)₃* + SiH₃*", "r²SCAN+rVV10": 0.94, "HSE06-D3(BJ)": 0.98, "rev-vdW-DF2": 1.04, "RPBE": 1.28, "ωB97M-V on a cluster": 1.24}, {"member": "SiCl₄(g) → SiCl₃* + Cl*", "r²SCAN+rVV10": 0.6, "HSE06-D3(BJ)": 0.6, "rev-vdW-DF2": 0.64, "RPBE": 0.89, "ωB97M-V on a cluster": 0.67}, {"member": "SiF₄(g) → SiF₃* + F*", "note": "Its own record lists a doubt.", "r²SCAN+rVV10": 0.78, "HSE06-D3(BJ)": 0.8, "rev-vdW-DF2": 0.87, "RPBE": 1.02, "ωB97M-V on a cluster": 0.78}, {"member": "SiHCl₃(g) → SiCl₃* + H*", "r²SCAN+rVV10": 0.86, "HSE06-D3(BJ)": 0.9, "rev-vdW-DF2": 0.97, "RPBE": 1.01, "ωB97M-V on a cluster": 1.04}, {"member": "SiHCl₃(g) → SiHCl₂* + Cl*", "r²SCAN+rVV10": 0.46, "HSE06-D3(BJ)": 0.48, "rev-vdW-DF2": 0.55, "RPBE": 0.7, "ωB97M-V on a cluster": 0.55}, {"member": "SiH₂Br₂(g) → SiH₂Br* + Br*", "r²SCAN+rVV10": 0.25, "HSE06-D3(BJ)": 0.25, "rev-vdW-DF2": 0.36, "RPBE": 0.4, "ωB97M-V on a cluster": 0.36}, {"member": "SiH₂Cl₂(g) → SiHCl₂* + H*", "r²SCAN+rVV10": 0.72, "HSE06-D3(BJ)": 0.8, "rev-vdW-DF2": 0.89, "RPBE": 0.86, "ωB97M-V on a cluster": 0.96}, {"member": "SiH₂Cl₂(g) → SiH₂Cl* + Cl*", "r²SCAN+rVV10": 0.41, "HSE06-D3(BJ)": 0.43, "rev-vdW-DF2": 0.54, "RPBE": 0.61, "ωB97M-V on a cluster": 0.53}, {"member": "SiH₂I₂(g) → SiH₂I* + I*", "r²SCAN+rVV10": 0.14, "HSE06-D3(BJ)": 0.14, "rev-vdW-DF2": 0.22, "RPBE": 0.23, "ωB97M-V on a cluster": 0.24}, {"member": "SiH₃CH₃(g) → SiH₂CH₃* + H*", "r²SCAN+rVV10": 0.72, "CCSD(T) on a cluster": 0.87, "HSE06-D3(BJ)": 0.79, "rev-vdW-DF2": 0.86, "RPBE": 0.85, "ωB97M-V on a cluster": 0.9}, {"member": "SiH₃CH₃(g) → SiH₃* + CH₃*", "r²SCAN+rVV10": 1.62, "CCSD(T) on a cluster": 1.73, "HSE06-D3(BJ)": 1.65, "rev-vdW-DF2": 1.69, "RPBE": 1.87, "ωB97M-V on a cluster": 1.73}, {"member": "SiH₃Cl(g) → SiH₂Cl* + H*", "r²SCAN+rVV10": 0.57, "CCSD(T) on a cluster": 0.73, "HSE06-D3(BJ)": 0.64, "rev-vdW-DF2": 0.75, "RPBE": 0.75, "ωB97M-V on a cluster": 0.76}, {"member": "SiH₃Cl(g) → SiH₃* + Cl*", "r²SCAN+rVV10": 0.46, "CCSD(T) on a cluster": 0.59, "HSE06-D3(BJ)": 0.5, "rev-vdW-DF2": 0.57, "RPBE": 0.61, "ωB97M-V on a cluster": 0.6}, {"member": "SiH₄(g) → SiH₃* + H*", "r²SCAN+rVV10": 0.71, "CCSD(T) on a cluster": 0.89, "HSE06-D3(BJ)": 0.79, "rev-vdW-DF2": 0.87, "RPBE": 0.85, "ωB97M-V on a cluster": 0.93}, {"member": "Si₂Cl₆(g) → SiCl₃* + SiCl₃*", "note": "No path was found."}, {"member": "Si₂Cl₆(g) → Si₂Cl₅* + Cl*", "r²SCAN+rVV10": 0.51, "HSE06-D3(BJ)": 0.53, "rev-vdW-DF2": 0.57, "RPBE": 0.67, "ωB97M-V on a cluster": 0.58}, {"member": "Si₂H₆(g) → SiH₃* + SiH₃*", "r²SCAN+rVV10": 0.78, "CCSD(T) on a cluster": 0.95, "HSE06-D3(BJ)": 0.79, "rev-vdW-DF2": 0.92, "RPBE": 0.99, "ωB97M-V on a cluster": 0.96}, {"member": "Si₂H₆(g) → Si₂H₅* + H*", "r²SCAN+rVV10": 0.68, "CCSD(T) on a cluster": 0.83, "HSE06-D3(BJ)": 0.73, "rev-vdW-DF2": 0.83, "RPBE": 0.78, "ωB97M-V on a cluster": 0.88}, {"member": "Si₃H₈(g) → SiH(SiH₃)₂* + H*", "r²SCAN+rVV10": 0.7, "HSE06-D3(BJ)": 0.75, "rev-vdW-DF2": 0.79, "RPBE": 0.73, "ωB97M-V on a cluster": 0.89}, {"member": "Si₃H₈(g) → Si₂H₅* + SiH₃*", "r²SCAN+rVV10": 0.81, "HSE06-D3(BJ)": 0.81, "rev-vdW-DF2": 0.93, "RPBE": 0.96, "ωB97M-V on a cluster": 0.98}, {"member": "Si₃H₈(g) → Si₃H₇* + H*", "note": "Its own record lists a doubt.", "r²SCAN+rVV10": 0.82, "HSE06-D3(BJ)": 0.89, "rev-vdW-DF2": 0.94, "RPBE": 0.88, "ωB97M-V on a cluster": 1.04}, {"member": "Si₄H₁₀(g) → Si₂H₅* + Si₂H₅*", "r²SCAN+rVV10": 0.78, "HSE06-D3(BJ)": 0.82, "rev-vdW-DF2": 0.87, "RPBE": 1.02, "ωB97M-V on a cluster": 1.04}, {"member": "SnCl₄(g) → SnCl₃* + Cl*", "note": "A path with no barrier was found."}, {"member": "SnH₄(g) → SnH₃* + H*", "r²SCAN+rVV10": 0.32, "CCSD(T) on a cluster": 0.4, "HSE06-D3(BJ)": 0.36, "rev-vdW-DF2": 0.44, "RPBE": 0.4, "ωB97M-V on a cluster": 0.45}], "agreement": {"margin": 0.03, "all methods but RPBE and ωB97M-V on a cluster and CCSD(T) on a cluster": {"on_each_member's_sign": {"agree": 51, "disagree": 0}, "on_each_pair's_order": {"agree": 1085, "disagree": 37, "too_close_to_tell": 153}}, "all methods": {"on_each_member's_sign": {"agree": 50, "disagree": 0, "too_close_to_tell": 1}, "on_each_pair's_order": {"agree": 977, "disagree": 138, "too_close_to_tell": 160}}, "HSE06-D3(BJ) against r²SCAN+rVV10": {"on_each_member's_sign": {"agree": 51, "disagree": 0}, "on_each_pair's_order": {"agree": 1125, "disagree": 8, "too_close_to_tell": 142}, "mean_difference": 0.0478, "mean_absolute_difference_as_percent_of_the_mean_size": 8.3, "mean_absolute_difference_in_changes_between_members_as_percent_of_their_mean_size": 13.4}, "rev-vdW-DF2 against r²SCAN+rVV10": {"on_each_member's_sign": {"agree": 51, "disagree": 0}, "on_each_pair's_order": {"agree": 1115, "disagree": 11, "too_close_to_tell": 149}, "mean_difference": 0.079, "mean_absolute_difference_as_percent_of_the_mean_size": 14.5, "mean_absolute_difference_in_changes_between_members_as_percent_of_their_mean_size": 16.6}, "RPBE against r²SCAN+rVV10": {"on_each_member's_sign": {"agree": 50, "disagree": 0, "too_close_to_tell": 1}, "on_each_pair's_order": {"agree": 1068, "disagree": 44, "too_close_to_tell": 163}, "mean_difference": 0.117, "mean_absolute_difference_as_percent_of_the_mean_size": 21.1, "mean_absolute_difference_in_changes_between_members_as_percent_of_their_mean_size": 30.1}, "ωB97M-V on a cluster against r²SCAN+rVV10": {"on_each_member's_sign": {"agree": 51, "disagree": 0}, "on_each_pair's_order": {"agree": 1089, "disagree": 46, "too_close_to_tell": 140}, "mean_difference": 0.171, "mean_absolute_difference_as_percent_of_the_mean_size": 28.7, "mean_absolute_difference_in_changes_between_members_as_percent_of_their_mean_size": 29.7}, "CCSD(T) on a cluster against r²SCAN+rVV10": {"on_each_member's_sign": {"agree": 17, "disagree": 0}, "on_each_pair's_order": {"agree": 126, "disagree": 0, "too_close_to_tell": 10}, "mean_difference": 0.146, "mean_absolute_difference_as_percent_of_the_mean_size": 21.3, "mean_absolute_difference_in_changes_between_members_as_percent_of_their_mean_size": 13.6}}}, {"quantity": "the largest rise on the whole way from the reactants to the products, any desorption included, in eV", "methods_and_checks": [{"for": ["Al(CH₃)₃(g) → Al(CH₃)₂* + CH₃*", "AlCl₃(g) → AlCl₂* + Cl*", "AsCl₃(g) → AsCl₂* + Cl*", "AsH₂C(CH₃)₃(g) → AsHC(CH₃)₃* + H*", "AsH₃(g) → AsH₂* + H*", "B(CH₃)₃(g) → B(CH₃)₂* + CH₃*", "BCl₃(g) → BCl₂* + Cl*", "BH₃(g) → BH₂* + H*", "Ga(CH₃)₃(g) → Ga(CH₃)₂* + CH₃*", "Ga(C₂H₅)₃(g) → Ga(C₂H₅)₂* + C₂H₅*", "GeCl₄(g) → GeCl₃* + Cl*", "GeH₃CH₃(g) → GeH₂CH₃* + H*", "GeH₃Cl(g) → GeH₃* + Cl*", "GeH₃C₄H₉(g) → GeH₂C₄H₉* + H*", "GeH₃SiH₃(g) → GeH₂SiH₃* + H*", "GeH₃SiH₃(g) → GeH₃* + SiH₃*", "GeH₄(g) → GeH₃* + H*", "Ge₂H₆(g) → GeH₃* + GeH₃*", "Ge₂H₆(g) → Ge₂H₅* + H*", "H₂O(g) → OH* + H*", "H₂S(g) → SH* + H*", "H₂Se(g) → SeH* + H*", "In(CH₃)₃(g) → In(CH₃)₂* + CH₃*", "NH₃(g) → NH₂* + H*", "P(SiH₃)₃(g) → P(SiH₃)₂* + SiH₃*", "PCl₃(g) → PCl₂* + Cl*", "PH₂C(CH₃)₃(g) → PHC(CH₃)₃* + H*", "PH₃(g) → PH₂* + H*", "Sb(CH₃)₃(g) → Sb(CH₃)₂* + CH₃*", "SbCl₃(g) → SbCl₂* + Cl*", "SbH₃(g) → SbH₂* + H*", "Si(SiH₃)₄(g) → Si(SiH₃)₃* + SiH₃*", "SiCl₄(g) → SiCl₃* + Cl*", "SiF₄(g) → SiF₃* + F*", "SiHCl₃(g) → SiCl₃* + H*", "SiHCl₃(g) → SiHCl₂* + Cl*", "SiH₂Br₂(g) → SiH₂Br* + Br*", "SiH₂Cl₂(g) → SiHCl₂* + H*", "SiH₂Cl₂(g) → SiH₂Cl* + Cl*", "SiH₂I₂(g) → SiH₂I* + I*", "SiH₃CH₃(g) → SiH₂CH₃* + H*", "SiH₃CH₃(g) → SiH₃* + CH₃*", "SiH₃Cl(g) → SiH₂Cl* + H*", "SiH₃Cl(g) → SiH₃* + Cl*", "SiH₄(g) → SiH₃* + H*", "Si₂Cl₆(g) → Si₂Cl₅* + Cl*", "Si₂H₆(g) → SiH₃* + SiH₃*", "Si₂H₆(g) → Si₂H₅* + H*", "Si₃H₈(g) → SiH(SiH₃)₂* + H*", "Si₃H₈(g) → Si₂H₅* + SiH₃*", "Si₃H₈(g) → Si₃H₇* + H*", "Si₄H₁₀(g) → Si₂H₅* + Si₂H₅*", "SnCl₄(g) → SnCl₃* + Cl*", "SnH₄(g) → SnH₃* + H*"], "about": "Plane-wave PAW DFT on slabs in the DFT code, with no zero-point terms. A learned potential proposed the structures, r²SCAN+rVV10 converged them, and any other method is a single point on those. This sort of step missed our check against measurements. Against 3 measured activation energies of hydrides' and HCl's sticking on Si(001) and Ge(001), with zero-point terms added and the lowest of our mechanisms for each, r²SCAN+rVV10 was off by 0.33 eV on average (98% of their mean size), and too low in each. On the same structures the error was 0.26 eV (77%) in HSE06-D3(BJ), 0.21 eV (62%) in rev-vdW-DF2, 0.19 eV (57%) in RPBE. An apparent activation energy of sticking is only a rough measure of the saddle's energy from the gas. RPBE has no dispersion term, so can put a state that dispersion binds, as it does a large adsorbed molecule, far too high. The methods' agreement is therefore also counted without it. A value “on a cluster” is a hybrid's on the slab, corrected to the named method on a cluster that is cut from it, and so isn't independent of that hybrid's."}, {"for": ["B₂H₆(g) → BH₃* + BH₃(g)", "GaCl₃(g) → GaCl₂* + Cl*", "InCl₃(g) → InCl₂* + Cl*", "PH₂C(CH₃)₃(g) → PH₂* + C(CH₃)₃*", "Si₂Cl₆(g) → SiCl₃* + SiCl₃*"], "about": "Plane-wave PAW DFT on slabs in the DFT code, with no zero-point terms. A learned potential proposed the structures, r²SCAN+rVV10 converged them, and any other method is a single point on those. This sort of step missed our check against measurements. Against 3 measured activation energies of hydrides' and HCl's sticking on Si(001) and Ge(001), with zero-point terms added and the lowest of our mechanisms for each, r²SCAN+rVV10 was off by 0.33 eV on average (98% of their mean size), and too low in each. On the same structures the error was 0.26 eV (77%) in HSE06-D3(BJ), 0.21 eV (62%) in rev-vdW-DF2, 0.19 eV (57%) in RPBE. An apparent activation energy of sticking is only a rough measure of the saddle's energy from the gas. RPBE has no dispersion term, so can put a state that dispersion binds, as it does a large adsorbed molecule, far too high. The methods' agreement is therefore also counted without it."}], "members": [{"member": "Al(CH₃)₃(g) → Al(CH₃)₂* + CH₃*", "note": "Its own record lists a doubt. Its saddle is very loose, or another motion's.", "r²SCAN+rVV10": 0.06, "HSE06-D3(BJ)": 0.05, "rev-vdW-DF2": 0.09, "RPBE": 0.21, "ωB97M-V on a cluster": 0.05}, {"member": "AlCl₃(g) → AlCl₂* + Cl*", "r²SCAN+rVV10": 0.25, "HSE06-D3(BJ)": 0.21, "rev-vdW-DF2": 0.24, "RPBE": 0.24, "ωB97M-V on a cluster": 0.22}, {"member": "AsCl₃(g) → AsCl₂* + Cl*", "r²SCAN+rVV10": 0.08, "HSE06-D3(BJ)": 0.14, "rev-vdW-DF2": 0.05, "RPBE": 0.31, "ωB97M-V on a cluster": 0.27}, {"member": "AsH₂C(CH₃)₃(g) → AsHC(CH₃)₃* + H*", "r²SCAN+rVV10": 0.71, "HSE06-D3(BJ)": 0.84, "rev-vdW-DF2": 0.73, "RPBE": 0.67, "ωB97M-V on a cluster": 1.11}, {"member": "AsH₃(g) → AsH₂* + H*", "r²SCAN+rVV10": 0.66, "CCSD(T) on a cluster": 0.85, "HSE06-D3(BJ)": 0.75, "rev-vdW-DF2": 0.7, "RPBE": 0.69, "ωB97M-V on a cluster": 0.99}, {"member": "B(CH₃)₃(g) → B(CH₃)₂* + CH₃*", "r²SCAN+rVV10": 0.69, "HSE06-D3(BJ)": 0.76, "rev-vdW-DF2": 0.86, "RPBE": 1.46, "ωB97M-V on a cluster": 0.86}, {"member": "BCl₃(g) → BCl₂* + Cl*", "note": "Its own record lists a doubt.", "r²SCAN+rVV10": 0.07, "HSE06-D3(BJ)": 0.07, "rev-vdW-DF2": 0.07, "RPBE": 0.23, "ωB97M-V on a cluster": 0.13}, {"member": "BH₃(g) → BH₂* + H*", "r²SCAN+rVV10": 0.23, "CCSD(T) on a cluster": 0.19, "HSE06-D3(BJ)": 0.21, "rev-vdW-DF2": 0.29, "RPBE": 0.3, "ωB97M-V on a cluster": 0.17}, {"member": "B₂H₆(g) → BH₃* + BH₃(g)", "r²SCAN+rVV10": 1.33, "HSE06-D3(BJ)": 1.43, "rev-vdW-DF2": 1.32, "RPBE": 1.25}, {"member": "Ga(CH₃)₃(g) → Ga(CH₃)₂* + CH₃*", "note": "A path with no barrier was found. The rise from the adsorbed complex is unknown."}, {"member": "Ga(C₂H₅)₃(g) → Ga(C₂H₅)₂* + C₂H₅*", "note": "Its own record lists a doubt.", "r²SCAN+rVV10": 0.16, "HSE06-D3(BJ)": 0.17, "rev-vdW-DF2": 0.26, "RPBE": 0.56, "ωB97M-V on a cluster": 0.25}, {"member": "GaCl₃(g) → GaCl₂* + Cl*", "note": "No path was found."}, {"member": "GeCl₄(g) → GeCl₃* + Cl*", "r²SCAN+rVV10": 0.25, "HSE06-D3(BJ)": 0.29, "rev-vdW-DF2": 0.25, "RPBE": 0.69, "ωB97M-V on a cluster": 0.35}, {"member": "GeH₃CH₃(g) → GeH₂CH₃* + H*", "r²SCAN+rVV10": 0.75, "HSE06-D3(BJ)": 0.79, "rev-vdW-DF2": 0.84, "RPBE": 0.99, "ωB97M-V on a cluster": 0.9}, {"member": "GeH₃Cl(g) → GeH₃* + Cl*", "r²SCAN+rVV10": 0.36, "HSE06-D3(BJ)": 0.37, "rev-vdW-DF2": 0.42, "RPBE": 0.63, "ωB97M-V on a cluster": 0.49}, {"member": "GeH₃C₄H₉(g) → GeH₂C₄H₉* + H*", "r²SCAN+rVV10": 0.69, "HSE06-D3(BJ)": 0.72, "rev-vdW-DF2": 0.78, "RPBE": 1.12, "ωB97M-V on a cluster": 0.83}, {"member": "GeH₃SiH₃(g) → GeH₂SiH₃* + H*", "r²SCAN+rVV10": 0.68, "HSE06-D3(BJ)": 0.7, "rev-vdW-DF2": 0.76, "RPBE": 0.96, "ωB97M-V on a cluster": 0.84}, {"member": "GeH₃SiH₃(g) → GeH₃* + SiH₃*", "note": "Its own record lists a doubt.", "r²SCAN+rVV10": 0.58, "HSE06-D3(BJ)": 0.58, "rev-vdW-DF2": 0.67, "RPBE": 0.95, "ωB97M-V on a cluster": 0.71}, {"member": "GeH₄(g) → GeH₃* + H*", "r²SCAN+rVV10": 0.79, "CCSD(T) on a cluster": 0.94, "HSE06-D3(BJ)": 0.84, "rev-vdW-DF2": 0.89, "RPBE": 1.04, "ωB97M-V on a cluster": 0.98}, {"member": "Ge₂H₆(g) → GeH₃* + GeH₃*", "note": "Its own record lists a doubt.", "r²SCAN+rVV10": 0.79, "HSE06-D3(BJ)": 0.79, "rev-vdW-DF2": 0.82, "RPBE": 1.11, "ωB97M-V on a cluster": 0.95}, {"member": "Ge₂H₆(g) → Ge₂H₅* + H*", "r²SCAN+rVV10": 0.7, "HSE06-D3(BJ)": 0.74, "rev-vdW-DF2": 0.77, "RPBE": 0.97, "ωB97M-V on a cluster": 0.86}, {"member": "H₂O(g) → OH* + H*", "r²SCAN+rVV10": 1.04, "CCSD(T) on a cluster": 1.22, "HSE06-D3(BJ)": 1.2, "rev-vdW-DF2": 1.18, "RPBE": 1.2, "ωB97M-V on a cluster": 1.31}, {"member": "H₂S(g) → SH* + H*", "r²SCAN+rVV10": 0.4, "CCSD(T) on a cluster": 0.6, "HSE06-D3(BJ)": 0.51, "rev-vdW-DF2": 0.51, "RPBE": 0.47, "ωB97M-V on a cluster": 0.72}, {"member": "H₂Se(g) → SeH* + H*", "r²SCAN+rVV10": 0.21, "CCSD(T) on a cluster": 0.36, "HSE06-D3(BJ)": 0.28, "rev-vdW-DF2": 0.29, "RPBE": 0.27, "ωB97M-V on a cluster": 0.48}, {"member": "In(CH₃)₃(g) → In(CH₃)₂* + CH₃*", "r²SCAN+rVV10": 0.07, "HSE06-D3(BJ)": 0.1, "rev-vdW-DF2": 0.17, "RPBE": 0.4, "ωB97M-V on a cluster": 0.17}, {"member": "InCl₃(g) → InCl₂* + Cl*", "note": "A path with no barrier was found. The rise from the adsorbed complex is unknown."}, {"member": "NH₃(g) → NH₂* + H*", "r²SCAN+rVV10": 1.49, "CCSD(T) on a cluster": 1.64, "HSE06-D3(BJ)": 1.63, "rev-vdW-DF2": 1.58, "RPBE": 1.59, "ωB97M-V on a cluster": 1.75}, {"member": "P(SiH₃)₃(g) → P(SiH₃)₂* + SiH₃*", "r²SCAN+rVV10": 0.33, "HSE06-D3(BJ)": 0.36, "rev-vdW-DF2": 0.43, "RPBE": 0.61, "ωB97M-V on a cluster": 0.51}, {"member": "PCl₃(g) → PCl₂* + Cl*", "note": "Its own record lists a doubt.", "r²SCAN+rVV10": 0.41, "HSE06-D3(BJ)": 0.57, "rev-vdW-DF2": 0.35, "RPBE": 0.67, "ωB97M-V on a cluster": 0.64}, {"member": "PH₂C(CH₃)₃(g) → PHC(CH₃)₃* + H*", "r²SCAN+rVV10": 0.98, "HSE06-D3(BJ)": 1.12, "rev-vdW-DF2": 1.02, "RPBE": 0.94, "ωB97M-V on a cluster": 1.37}, {"member": "PH₂C(CH₃)₃(g) → PH₂* + C(CH₃)₃*", "note": "No path was found."}, {"member": "PH₃(g) → PH₂* + H*", "r²SCAN+rVV10": 0.81, "CCSD(T) on a cluster": 1.04, "HSE06-D3(BJ)": 0.93, "rev-vdW-DF2": 0.88, "RPBE": 0.85, "ωB97M-V on a cluster": 1.17}, {"member": "Sb(CH₃)₃(g) → Sb(CH₃)₂* + CH₃*", "note": "Its own record lists a doubt.", "r²SCAN+rVV10": 1.59, "HSE06-D3(BJ)": 1.68, "rev-vdW-DF2": 1.45, "RPBE": 1.6, "ωB97M-V on a cluster": 1.66}, {"member": "SbCl₃(g) → SbCl₂* + Cl*", "note": "A path with no barrier was found. The rise from the adsorbed complex is unknown."}, {"member": "SbH₃(g) → SbH₂* + H*", "r²SCAN+rVV10": 0.55, "CCSD(T) on a cluster": 0.7, "HSE06-D3(BJ)": 0.63, "rev-vdW-DF2": 0.59, "RPBE": 0.59, "ωB97M-V on a cluster": 0.88}, {"member": "Si(SiH₃)₄(g) → Si(SiH₃)₃* + SiH₃*", "r²SCAN+rVV10": 0.94, "HSE06-D3(BJ)": 0.98, "rev-vdW-DF2": 1.04, "RPBE": 1.71, "ωB97M-V on a cluster": 1.24}, {"member": "SiCl₄(g) → SiCl₃* + Cl*", "r²SCAN+rVV10": 0.6, "HSE06-D3(BJ)": 0.6, "rev-vdW-DF2": 0.64, "RPBE": 1.13, "ωB97M-V on a cluster": 0.67}, {"member": "SiF₄(g) → SiF₃* + F*", "note": "Its own record lists a doubt.", "r²SCAN+rVV10": 0.78, "HSE06-D3(BJ)": 0.8, "rev-vdW-DF2": 0.87, "RPBE": 1.21, "ωB97M-V on a cluster": 0.78}, {"member": "SiHCl₃(g) → SiCl₃* + H*", "r²SCAN+rVV10": 0.86, "HSE06-D3(BJ)": 0.9, "rev-vdW-DF2": 0.97, "RPBE": 1.31, "ωB97M-V on a cluster": 1.04}, {"member": "SiHCl₃(g) → SiHCl₂* + Cl*", "r²SCAN+rVV10": 0.46, "HSE06-D3(BJ)": 0.48, "rev-vdW-DF2": 0.55, "RPBE": 0.94, "ωB97M-V on a cluster": 0.55}, {"member": "SiH₂Br₂(g) → SiH₂Br* + Br*", "r²SCAN+rVV10": 0.25, "HSE06-D3(BJ)": 0.25, "rev-vdW-DF2": 0.36, "RPBE": 0.63, "ωB97M-V on a cluster": 0.36}, {"member": "SiH₂Cl₂(g) → SiHCl₂* + H*", "r²SCAN+rVV10": 0.72, "HSE06-D3(BJ)": 0.8, "rev-vdW-DF2": 0.89, "RPBE": 1.11, "ωB97M-V on a cluster": 0.96}, {"member": "SiH₂Cl₂(g) → SiH₂Cl* + Cl*", "r²SCAN+rVV10": 0.41, "HSE06-D3(BJ)": 0.43, "rev-vdW-DF2": 0.54, "RPBE": 0.84, "ωB97M-V on a cluster": 0.53}, {"member": "SiH₂I₂(g) → SiH₂I* + I*", "r²SCAN+rVV10": 0.14, "HSE06-D3(BJ)": 0.14, "rev-vdW-DF2": 0.22, "RPBE": 0.44, "ωB97M-V on a cluster": 0.24}, {"member": "SiH₃CH₃(g) → SiH₂CH₃* + H*", "r²SCAN+rVV10": 0.72, "CCSD(T) on a cluster": 0.87, "HSE06-D3(BJ)": 0.79, "rev-vdW-DF2": 0.86, "RPBE": 1.03, "ωB97M-V on a cluster": 0.9}, {"member": "SiH₃CH₃(g) → SiH₃* + CH₃*", "r²SCAN+rVV10": 1.62, "CCSD(T) on a cluster": 1.73, "HSE06-D3(BJ)": 1.65, "rev-vdW-DF2": 1.69, "RPBE": 2.05, "ωB97M-V on a cluster": 1.73}, {"member": "SiH₃Cl(g) → SiH₂Cl* + H*", "r²SCAN+rVV10": 0.57, "CCSD(T) on a cluster": 0.73, "HSE06-D3(BJ)": 0.64, "rev-vdW-DF2": 0.75, "RPBE": 0.95, "ωB97M-V on a cluster": 0.76}, {"member": "SiH₃Cl(g) → SiH₃* + Cl*", "r²SCAN+rVV10": 0.46, "CCSD(T) on a cluster": 0.59, "HSE06-D3(BJ)": 0.5, "rev-vdW-DF2": 0.57, "RPBE": 0.82, "ωB97M-V on a cluster": 0.6}, {"member": "SiH₄(g) → SiH₃* + H*", "r²SCAN+rVV10": 0.71, "CCSD(T) on a cluster": 0.89, "HSE06-D3(BJ)": 0.79, "rev-vdW-DF2": 0.87, "RPBE": 1.03, "ωB97M-V on a cluster": 0.93}, {"member": "Si₂Cl₆(g) → SiCl₃* + SiCl₃*", "note": "No path was found."}, {"member": "Si₂Cl₆(g) → Si₂Cl₅* + Cl*", "r²SCAN+rVV10": 0.51, "HSE06-D3(BJ)": 0.53, "rev-vdW-DF2": 0.57, "RPBE": 1.03, "ωB97M-V on a cluster": 0.58}, {"member": "Si₂H₆(g) → SiH₃* + SiH₃*", "r²SCAN+rVV10": 0.78, "CCSD(T) on a cluster": 0.95, "HSE06-D3(BJ)": 0.79, "rev-vdW-DF2": 0.92, "RPBE": 1.23, "ωB97M-V on a cluster": 0.96}, {"member": "Si₂H₆(g) → Si₂H₅* + H*", "r²SCAN+rVV10": 0.68, "CCSD(T) on a cluster": 0.83, "HSE06-D3(BJ)": 0.73, "rev-vdW-DF2": 0.83, "RPBE": 1.02, "ωB97M-V on a cluster": 0.88}, {"member": "Si₃H₈(g) → SiH(SiH₃)₂* + H*", "r²SCAN+rVV10": 0.7, "HSE06-D3(BJ)": 0.75, "rev-vdW-DF2": 0.79, "RPBE": 1.04, "ωB97M-V on a cluster": 0.89}, {"member": "Si₃H₈(g) → Si₂H₅* + SiH₃*", "r²SCAN+rVV10": 0.81, "HSE06-D3(BJ)": 0.81, "rev-vdW-DF2": 0.93, "RPBE": 1.28, "ωB97M-V on a cluster": 0.98}, {"member": "Si₃H₈(g) → Si₃H₇* + H*", "note": "Its own record lists a doubt.", "r²SCAN+rVV10": 0.82, "HSE06-D3(BJ)": 0.89, "rev-vdW-DF2": 0.94, "RPBE": 1.21, "ωB97M-V on a cluster": 1.04}, {"member": "Si₄H₁₀(g) → Si₂H₅* + Si₂H₅*", "r²SCAN+rVV10": 0.78, "HSE06-D3(BJ)": 0.82, "rev-vdW-DF2": 0.87, "RPBE": 1.43, "ωB97M-V on a cluster": 1.04}, {"member": "SnCl₄(g) → SnCl₃* + Cl*", "note": "No saddle was found.", "r²SCAN+rVV10": 0.0}, {"member": "SnH₄(g) → SnH₃* + H*", "r²SCAN+rVV10": 0.32, "CCSD(T) on a cluster": 0.4, "HSE06-D3(BJ)": 0.36, "rev-vdW-DF2": 0.44, "RPBE": 0.52, "ωB97M-V on a cluster": 0.45}], "agreement": {"margin": 0.03, "all methods but RPBE and ωB97M-V on a cluster and CCSD(T) on a cluster": {"on_each_member's_sign": {"agree": 52, "disagree": 0}, "on_each_pair's_order": {"agree": 1136, "disagree": 37, "too_close_to_tell": 153}}, "all methods": {"on_each_member's_sign": {"agree": 52, "disagree": 0}, "on_each_pair's_order": {"agree": 961, "disagree": 213, "too_close_to_tell": 152}}, "HSE06-D3(BJ) against r²SCAN+rVV10": {"on_each_member's_sign": {"agree": 52, "disagree": 0}, "on_each_pair's_order": {"agree": 1176, "disagree": 8, "too_close_to_tell": 142}, "mean_difference": 0.0488, "mean_absolute_difference_as_percent_of_the_mean_size": 8.3, "mean_absolute_difference_in_changes_between_members_as_percent_of_their_mean_size": 13.1}, "rev-vdW-DF2 against r²SCAN+rVV10": {"on_each_member's_sign": {"agree": 52, "disagree": 0}, "on_each_pair's_order": {"agree": 1166, "disagree": 11, "too_close_to_tell": 149}, "mean_difference": 0.0773, "mean_absolute_difference_as_percent_of_the_mean_size": 14.0, "mean_absolute_difference_in_changes_between_members_as_percent_of_their_mean_size": 16.3}, "RPBE against r²SCAN+rVV10": {"on_each_member's_sign": {"agree": 52, "disagree": 0}, "on_each_pair's_order": {"agree": 1049, "disagree": 117, "too_close_to_tell": 160}, "mean_difference": 0.292, "mean_absolute_difference_as_percent_of_the_mean_size": 48.0, "mean_absolute_difference_in_changes_between_members_as_percent_of_their_mean_size": 55.2}, "ωB97M-V on a cluster against r²SCAN+rVV10": {"on_each_member's_sign": {"agree": 51, "disagree": 0}, "on_each_pair's_order": {"agree": 1089, "disagree": 46, "too_close_to_tell": 140}, "mean_difference": 0.171, "mean_absolute_difference_as_percent_of_the_mean_size": 28.7, "mean_absolute_difference_in_changes_between_members_as_percent_of_their_mean_size": 29.7}, "CCSD(T) on a cluster against r²SCAN+rVV10": {"on_each_member's_sign": {"agree": 17, "disagree": 0}, "on_each_pair's_order": {"agree": 126, "disagree": 0, "too_close_to_tell": 10}, "mean_difference": 0.146, "mean_absolute_difference_as_percent_of_the_mean_size": 21.3, "mean_absolute_difference_in_changes_between_members_as_percent_of_their_mean_size": 13.6}}}, {"quantity": "the saddle's energy from the gas, in eV", "methods_and_checks": [{"for": ["Al(CH₃)₃(g) → Al(CH₃)₂* + CH₃*", "AlCl₃(g) → AlCl₂* + Cl*", "AsCl₃(g) → AsCl₂* + Cl*", "AsH₂C(CH₃)₃(g) → AsHC(CH₃)₃* + H*", "AsH₃(g) → AsH₂* + H*", "B(CH₃)₃(g) → B(CH₃)₂* + CH₃*", "BCl₃(g) → BCl₂* + Cl*", "BH₃(g) → BH₂* + H*", "Ga(CH₃)₃(g) → Ga(CH₃)₂* + CH₃*", "Ga(C₂H₅)₃(g) → Ga(C₂H₅)₂* + C₂H₅*", "GeCl₄(g) → GeCl₃* + Cl*", "GeH₃CH₃(g) → GeH₂CH₃* + H*", "GeH₃Cl(g) → GeH₃* + Cl*", "GeH₃C₄H₉(g) → GeH₂C₄H₉* + H*", "GeH₃SiH₃(g) → GeH₂SiH₃* + H*", "GeH₃SiH₃(g) → GeH₃* + SiH₃*", "GeH₄(g) → GeH₃* + H*", "Ge₂H₆(g) → GeH₃* + GeH₃*", "Ge₂H₆(g) → Ge₂H₅* + H*", "H₂O(g) → OH* + H*", "H₂S(g) → SH* + H*", "H₂Se(g) → SeH* + H*", "In(CH₃)₃(g) → In(CH₃)₂* + CH₃*", "NH₃(g) → NH₂* + H*", "P(SiH₃)₃(g) → P(SiH₃)₂* + SiH₃*", "PCl₃(g) → PCl₂* + Cl*", "PH₂C(CH₃)₃(g) → PHC(CH₃)₃* + H*", "PH₃(g) → PH₂* + H*", "Sb(CH₃)₃(g) → Sb(CH₃)₂* + CH₃*", "SbCl₃(g) → SbCl₂* + Cl*", "SbH₃(g) → SbH₂* + H*", "Si(SiH₃)₄(g) → Si(SiH₃)₃* + SiH₃*", "SiCl₄(g) → SiCl₃* + Cl*", "SiF₄(g) → SiF₃* + F*", "SiHCl₃(g) → SiCl₃* + H*", "SiHCl₃(g) → SiHCl₂* + Cl*", "SiH₂Br₂(g) → SiH₂Br* + Br*", "SiH₂Cl₂(g) → SiHCl₂* + H*", "SiH₂Cl₂(g) → SiH₂Cl* + Cl*", "SiH₂I₂(g) → SiH₂I* + I*", "SiH₃CH₃(g) → SiH₂CH₃* + H*", "SiH₃CH₃(g) → SiH₃* + CH₃*", "SiH₃Cl(g) → SiH₂Cl* + H*", "SiH₃Cl(g) → SiH₃* + Cl*", "SiH₄(g) → SiH₃* + H*", "Si₂Cl₆(g) → Si₂Cl₅* + Cl*", "Si₂H₆(g) → SiH₃* + SiH₃*", "Si₂H₆(g) → Si₂H₅* + H*", "Si₃H₈(g) → SiH(SiH₃)₂* + H*", "Si₃H₈(g) → Si₂H₅* + SiH₃*", "Si₃H₈(g) → Si₃H₇* + H*", "Si₄H₁₀(g) → Si₂H₅* + Si₂H₅*", "SnCl₄(g) → SnCl₃* + Cl*", "SnH₄(g) → SnH₃* + H*"], "about": "Plane-wave PAW DFT on slabs in the DFT code, with no zero-point terms. A learned potential proposed the structures, r²SCAN+rVV10 converged them, and any other method is a single point on those. This sort of step missed our check against measurements. Against 3 measured activation energies of hydrides' and HCl's sticking on Si(001) and Ge(001), with zero-point terms added and the lowest of our mechanisms for each, r²SCAN+rVV10 was off by 0.33 eV on average (98% of their mean size), and too low in each. On the same structures the error was 0.26 eV (77%) in HSE06-D3(BJ), 0.21 eV (62%) in rev-vdW-DF2, 0.19 eV (57%) in RPBE. An apparent activation energy of sticking is only a rough measure of the saddle's energy from the gas. RPBE has no dispersion term, so can put a state that dispersion binds, as it does a large adsorbed molecule, far too high. The methods' agreement is therefore also counted without it. A value “on a cluster” is a hybrid's on the slab, corrected to the named method on a cluster that is cut from it, and so isn't independent of that hybrid's."}, {"for": ["B₂H₆(g) → BH₃* + BH₃(g)", "GaCl₃(g) → GaCl₂* + Cl*", "InCl₃(g) → InCl₂* + Cl*", "PH₂C(CH₃)₃(g) → PH₂* + C(CH₃)₃*", "Si₂Cl₆(g) → SiCl₃* + SiCl₃*"], "about": "Plane-wave PAW DFT on slabs in the DFT code, with no zero-point terms. A learned potential proposed the structures, r²SCAN+rVV10 converged them, and any other method is a single point on those. This sort of step missed our check against measurements. Against 3 measured activation energies of hydrides' and HCl's sticking on Si(001) and Ge(001), with zero-point terms added and the lowest of our mechanisms for each, r²SCAN+rVV10 was off by 0.33 eV on average (98% of their mean size), and too low in each. On the same structures the error was 0.26 eV (77%) in HSE06-D3(BJ), 0.21 eV (62%) in rev-vdW-DF2, 0.19 eV (57%) in RPBE. An apparent activation energy of sticking is only a rough measure of the saddle's energy from the gas. RPBE has no dispersion term, so can put a state that dispersion binds, as it does a large adsorbed molecule, far too high. The methods' agreement is therefore also counted without it."}], "members": [{"member": "Al(CH₃)₃(g) → Al(CH₃)₂* + CH₃*", "note": "Its own record lists a doubt. Its saddle is very loose, or another motion's.", "r²SCAN+rVV10": -0.67, "HSE06-D3(BJ)": -0.78, "rev-vdW-DF2": -0.49, "RPBE": 0.21, "ωB97M-V on a cluster": -0.72}, {"member": "AlCl₃(g) → AlCl₂* + Cl*", "r²SCAN+rVV10": -1.34, "HSE06-D3(BJ)": -1.58, "rev-vdW-DF2": -1.02, "RPBE": -0.29, "ωB97M-V on a cluster": -1.5}, {"member": "AsCl₃(g) → AsCl₂* + Cl*", "r²SCAN+rVV10": -0.48, "HSE06-D3(BJ)": -0.56, "rev-vdW-DF2": -0.43, "RPBE": 0.31, "ωB97M-V on a cluster": -0.32}, {"member": "AsH₂C(CH₃)₃(g) → AsHC(CH₃)₃* + H*", "r²SCAN+rVV10": -0.38, "HSE06-D3(BJ)": -0.47, "rev-vdW-DF2": -0.12, "RPBE": 0.64, "ωB97M-V on a cluster": -0.08}, {"member": "AsH₃(g) → AsH₂* + H*", "r²SCAN+rVV10": 0.0, "CCSD(T) on a cluster": 0.12, "HSE06-D3(BJ)": -0.1, "rev-vdW-DF2": 0.23, "RPBE": 0.71, "ωB97M-V on a cluster": 0.24}, {"member": "B(CH₃)₃(g) → B(CH₃)₂* + CH₃*", "r²SCAN+rVV10": 0.33, "HSE06-D3(BJ)": 0.3, "rev-vdW-DF2": 0.53, "RPBE": 1.46, "ωB97M-V on a cluster": 0.41}, {"member": "BCl₃(g) → BCl₂* + Cl*", "note": "Its own record lists a doubt.", "r²SCAN+rVV10": -0.28, "HSE06-D3(BJ)": -0.4, "rev-vdW-DF2": -0.25, "RPBE": 0.23, "ωB97M-V on a cluster": -0.33}, {"member": "BH₃(g) → BH₂* + H*", "r²SCAN+rVV10": -0.87, "CCSD(T) on a cluster": -0.69, "HSE06-D3(BJ)": -0.92, "rev-vdW-DF2": -0.68, "RPBE": -0.37, "ωB97M-V on a cluster": -0.77}, {"member": "B₂H₆(g) → BH₃* + BH₃(g)", "note": "Only a part of the step has a saddle."}, {"member": "Ga(CH₃)₃(g) → Ga(CH₃)₂* + CH₃*", "note": "A path with no barrier was found."}, {"member": "Ga(C₂H₅)₃(g) → Ga(C₂H₅)₂* + C₂H₅*", "note": "Its own record lists a doubt.", "r²SCAN+rVV10": -0.68, "HSE06-D3(BJ)": -0.77, "rev-vdW-DF2": -0.43, "RPBE": 0.56, "ωB97M-V on a cluster": -0.6}, {"member": "GaCl₃(g) → GaCl₂* + Cl*", "note": "No path was found."}, {"member": "GeCl₄(g) → GeCl₃* + Cl*", "r²SCAN+rVV10": -0.13, "HSE06-D3(BJ)": -0.27, "rev-vdW-DF2": -0.1, "RPBE": 0.69, "ωB97M-V on a cluster": -0.17}, {"member": "GeH₃CH₃(g) → GeH₂CH₃* + H*", "r²SCAN+rVV10": 0.28, "HSE06-D3(BJ)": 0.2, "rev-vdW-DF2": 0.46, "RPBE": 0.99, "ωB97M-V on a cluster": 0.38}, {"member": "GeH₃Cl(g) → GeH₃* + Cl*", "r²SCAN+rVV10": -0.1, "HSE06-D3(BJ)": -0.19, "rev-vdW-DF2": 0.04, "RPBE": 0.63, "ωB97M-V on a cluster": -0.08}, {"member": "GeH₃C₄H₉(g) → GeH₂C₄H₉* + H*", "r²SCAN+rVV10": 0.1, "HSE06-D3(BJ)": -0.04, "rev-vdW-DF2": 0.27, "RPBE": 1.12, "ωB97M-V on a cluster": 0.14}, {"member": "GeH₃SiH₃(g) → GeH₂SiH₃* + H*", "r²SCAN+rVV10": 0.23, "HSE06-D3(BJ)": 0.08, "rev-vdW-DF2": 0.38, "RPBE": 0.96, "ωB97M-V on a cluster": 0.3}, {"member": "GeH₃SiH₃(g) → GeH₃* + SiH₃*", "note": "Its own record lists a doubt.", "r²SCAN+rVV10": 0.14, "HSE06-D3(BJ)": -0.03, "rev-vdW-DF2": 0.29, "RPBE": 0.95, "ωB97M-V on a cluster": 0.18}, {"member": "GeH₄(g) → GeH₃* + H*", "r²SCAN+rVV10": 0.47, "CCSD(T) on a cluster": 0.6, "HSE06-D3(BJ)": 0.4, "rev-vdW-DF2": 0.62, "RPBE": 1.04, "ωB97M-V on a cluster": 0.58}, {"member": "Ge₂H₆(g) → GeH₃* + GeH₃*", "note": "Its own record lists a doubt.", "r²SCAN+rVV10": 0.35, "HSE06-D3(BJ)": 0.17, "rev-vdW-DF2": 0.44, "RPBE": 1.11, "ωB97M-V on a cluster": 0.42}, {"member": "Ge₂H₆(g) → Ge₂H₅* + H*", "r²SCAN+rVV10": 0.25, "HSE06-D3(BJ)": 0.12, "rev-vdW-DF2": 0.4, "RPBE": 0.97, "ωB97M-V on a cluster": 0.33}, {"member": "H₂O(g) → OH* + H*", "r²SCAN+rVV10": 0.34, "CCSD(T) on a cluster": 0.59, "HSE06-D3(BJ)": 0.54, "rev-vdW-DF2": 0.59, "RPBE": 0.98, "ωB97M-V on a cluster": 0.57}, {"member": "H₂S(g) → SH* + H*", "r²SCAN+rVV10": -0.32, "CCSD(T) on a cluster": -0.11, "HSE06-D3(BJ)": -0.3, "rev-vdW-DF2": -0.11, "RPBE": 0.37, "ωB97M-V on a cluster": -0.05}, {"member": "H₂Se(g) → SeH* + H*", "r²SCAN+rVV10": -0.52, "CCSD(T) on a cluster": -0.39, "HSE06-D3(BJ)": -0.58, "rev-vdW-DF2": -0.34, "RPBE": 0.16, "ωB97M-V on a cluster": -0.3}, {"member": "In(CH₃)₃(g) → In(CH₃)₂* + CH₃*", "r²SCAN+rVV10": -0.67, "HSE06-D3(BJ)": -0.72, "rev-vdW-DF2": -0.4, "RPBE": 0.4, "ωB97M-V on a cluster": -0.62}, {"member": "InCl₃(g) → InCl₂* + Cl*", "note": "A path with no barrier was found."}, {"member": "NH₃(g) → NH₂* + H*", "r²SCAN+rVV10": 0.29, "CCSD(T) on a cluster": 0.45, "HSE06-D3(BJ)": 0.41, "rev-vdW-DF2": 0.55, "RPBE": 1.0, "ωB97M-V on a cluster": 0.5}, {"member": "P(SiH₃)₃(g) → P(SiH₃)₂* + SiH₃*", "r²SCAN+rVV10": -0.62, "HSE06-D3(BJ)": -0.93, "rev-vdW-DF2": -0.4, "RPBE": 0.61, "ωB97M-V on a cluster": -0.62}, {"member": "PCl₃(g) → PCl₂* + Cl*", "note": "Its own record lists a doubt.", "r²SCAN+rVV10": -0.18, "HSE06-D3(BJ)": -0.18, "rev-vdW-DF2": -0.06, "RPBE": 0.67, "ωB97M-V on a cluster": 0.05}, {"member": "PH₂C(CH₃)₃(g) → PHC(CH₃)₃* + H*", "r²SCAN+rVV10": -0.4, "HSE06-D3(BJ)": -0.45, "rev-vdW-DF2": -0.1, "RPBE": 0.69, "ωB97M-V on a cluster": -0.06}, {"member": "PH₂C(CH₃)₃(g) → PH₂* + C(CH₃)₃*", "note": "No path was found."}, {"member": "PH₃(g) → PH₂* + H*", "r²SCAN+rVV10": -0.06, "CCSD(T) on a cluster": 0.13, "HSE06-D3(BJ)": -0.08, "rev-vdW-DF2": 0.2, "RPBE": 0.67, "ωB97M-V on a cluster": 0.27}, {"member": "Sb(CH₃)₃(g) → Sb(CH₃)₂* + CH₃*", "note": "Its own record lists a doubt.", "r²SCAN+rVV10": 0.38, "HSE06-D3(BJ)": 0.24, "rev-vdW-DF2": 0.49, "RPBE": 1.46, "ωB97M-V on a cluster": 0.35}, {"member": "SbCl₃(g) → SbCl₂* + Cl*", "note": "A path with no barrier was found."}, {"member": "SbH₃(g) → SbH₂* + H*", "r²SCAN+rVV10": -0.14, "CCSD(T) on a cluster": -0.08, "HSE06-D3(BJ)": -0.28, "rev-vdW-DF2": 0.07, "RPBE": 0.58, "ωB97M-V on a cluster": 0.07}, {"member": "Si(SiH₃)₄(g) → Si(SiH₃)₃* + SiH₃*", "r²SCAN+rVV10": 0.38, "HSE06-D3(BJ)": 0.13, "rev-vdW-DF2": 0.53, "RPBE": 1.71, "ωB97M-V on a cluster": 0.49}, {"member": "SiCl₄(g) → SiCl₃* + Cl*", "r²SCAN+rVV10": 0.24, "HSE06-D3(BJ)": 0.06, "rev-vdW-DF2": 0.31, "RPBE": 1.13, "ωB97M-V on a cluster": 0.17}, {"member": "SiF₄(g) → SiF₃* + F*", "note": "Its own record lists a doubt.", "r²SCAN+rVV10": 0.55, "HSE06-D3(BJ)": 0.52, "rev-vdW-DF2": 0.7, "RPBE": 1.21, "ωB97M-V on a cluster": 0.5}, {"member": "SiHCl₃(g) → SiCl₃* + H*", "r²SCAN+rVV10": 0.47, "HSE06-D3(BJ)": 0.33, "rev-vdW-DF2": 0.62, "RPBE": 1.31, "ωB97M-V on a cluster": 0.54}, {"member": "SiHCl₃(g) → SiHCl₂* + Cl*", "r²SCAN+rVV10": 0.1, "HSE06-D3(BJ)": -0.05, "rev-vdW-DF2": 0.23, "RPBE": 0.94, "ωB97M-V on a cluster": 0.06}, {"member": "SiH₂Br₂(g) → SiH₂Br* + Br*", "r²SCAN+rVV10": -0.19, "HSE06-D3(BJ)": -0.36, "rev-vdW-DF2": -0.01, "RPBE": 0.63, "ωB97M-V on a cluster": -0.2}, {"member": "SiH₂Cl₂(g) → SiHCl₂* + H*", "r²SCAN+rVV10": 0.34, "HSE06-D3(BJ)": 0.25, "rev-vdW-DF2": 0.55, "RPBE": 1.11, "ωB97M-V on a cluster": 0.47}, {"member": "SiH₂Cl₂(g) → SiH₂Cl* + Cl*", "r²SCAN+rVV10": 0.05, "HSE06-D3(BJ)": -0.07, "rev-vdW-DF2": 0.23, "RPBE": 0.84, "ωB97M-V on a cluster": 0.05}, {"member": "SiH₂I₂(g) → SiH₂I* + I*", "r²SCAN+rVV10": -0.43, "HSE06-D3(BJ)": -0.66, "rev-vdW-DF2": -0.26, "RPBE": 0.44, "ωB97M-V on a cluster": -0.48}, {"member": "SiH₃CH₃(g) → SiH₂CH₃* + H*", "r²SCAN+rVV10": 0.31, "CCSD(T) on a cluster": 0.43, "HSE06-D3(BJ)": 0.24, "rev-vdW-DF2": 0.51, "RPBE": 1.03, "ωB97M-V on a cluster": 0.41}, {"member": "SiH₃CH₃(g) → SiH₃* + CH₃*", "r²SCAN+rVV10": 1.21, "CCSD(T) on a cluster": 1.29, "HSE06-D3(BJ)": 1.09, "rev-vdW-DF2": 1.33, "RPBE": 2.05, "ωB97M-V on a cluster": 1.25}, {"member": "SiH₃Cl(g) → SiH₂Cl* + H*", "r²SCAN+rVV10": 0.21, "CCSD(T) on a cluster": 0.34, "HSE06-D3(BJ)": 0.14, "rev-vdW-DF2": 0.46, "RPBE": 0.95, "ωB97M-V on a cluster": 0.34}, {"member": "SiH₃Cl(g) → SiH₃* + Cl*", "r²SCAN+rVV10": 0.09, "CCSD(T) on a cluster": 0.17, "HSE06-D3(BJ)": 0.01, "rev-vdW-DF2": 0.25, "RPBE": 0.82, "ωB97M-V on a cluster": 0.12}, {"member": "SiH₄(g) → SiH₃* + H*", "r²SCAN+rVV10": 0.42, "CCSD(T) on a cluster": 0.57, "HSE06-D3(BJ)": 0.36, "rev-vdW-DF2": 0.63, "RPBE": 1.03, "ωB97M-V on a cluster": 0.56}, {"member": "Si₂Cl₆(g) → SiCl₃* + SiCl₃*", "note": "No path was found."}, {"member": "Si₂Cl₆(g) → Si₂Cl₅* + Cl*", "r²SCAN+rVV10": 0.06, "HSE06-D3(BJ)": -0.13, "rev-vdW-DF2": 0.15, "RPBE": 1.03, "ωB97M-V on a cluster": -0.03}, {"member": "Si₂H₆(g) → SiH₃* + SiH₃*", "r²SCAN+rVV10": 0.39, "CCSD(T) on a cluster": 0.5, "HSE06-D3(BJ)": 0.21, "rev-vdW-DF2": 0.58, "RPBE": 1.23, "ωB97M-V on a cluster": 0.46}, {"member": "Si₂H₆(g) → Si₂H₅* + H*", "r²SCAN+rVV10": 0.25, "CCSD(T) on a cluster": 0.31, "HSE06-D3(BJ)": 0.12, "rev-vdW-DF2": 0.44, "RPBE": 1.02, "ωB97M-V on a cluster": 0.33}, {"member": "Si₃H₈(g) → SiH(SiH₃)₂* + H*", "r²SCAN+rVV10": 0.16, "HSE06-D3(BJ)": -0.02, "rev-vdW-DF2": 0.31, "RPBE": 1.04, "ωB97M-V on a cluster": 0.21}, {"member": "Si₃H₈(g) → Si₂H₅* + SiH₃*", "r²SCAN+rVV10": 0.27, "HSE06-D3(BJ)": 0.04, "rev-vdW-DF2": 0.45, "RPBE": 1.28, "ωB97M-V on a cluster": 0.3}, {"member": "Si₃H₈(g) → Si₃H₇* + H*", "note": "Its value was withheld."}, {"member": "Si₄H₁₀(g) → Si₂H₅* + Si₂H₅*", "r²SCAN+rVV10": 0.17, "HSE06-D3(BJ)": -0.09, "rev-vdW-DF2": 0.31, "RPBE": 1.43, "ωB97M-V on a cluster": 0.24}, {"member": "SnCl₄(g) → SnCl₃* + Cl*", "note": "A path with no barrier was found."}, {"member": "SnH₄(g) → SnH₃* + H*", "r²SCAN+rVV10": -0.16, "CCSD(T) on a cluster": -0.12, "HSE06-D3(BJ)": -0.23, "rev-vdW-DF2": 0.07, "RPBE": 0.52, "ωB97M-V on a cluster": -0.08}], "agreement": {"margin": 0.03, "all methods but RPBE and ωB97M-V on a cluster and CCSD(T) on a cluster": {"on_each_member's_sign": {"agree": 36, "disagree": 10, "too_close_to_tell": 4}, "on_each_pair's_order": {"agree": 1072, "disagree": 50, "too_close_to_tell": 103}}, "all methods": {"on_each_member's_sign": {"agree": 23, "disagree": 24, "too_close_to_tell": 3}, "on_each_pair's_order": {"agree": 893, "disagree": 209, "too_close_to_tell": 123}}, "HSE06-D3(BJ) against r²SCAN+rVV10": {"on_each_member's_sign": {"agree": 41, "disagree": 5, "too_close_to_tell": 4}, "on_each_pair's_order": {"agree": 1097, "disagree": 38, "too_close_to_tell": 90}, "mean_difference": -0.11, "mean_absolute_difference_as_percent_of_the_mean_size": 35.4, "mean_absolute_difference_in_changes_between_members_as_percent_of_their_mean_size": 19.9}, "rev-vdW-DF2 against r²SCAN+rVV10": {"on_each_member's_sign": {"agree": 44, "disagree": 4, "too_close_to_tell": 2}, "on_each_pair's_order": {"agree": 1107, "disagree": 16, "too_close_to_tell": 102}, "mean_difference": 0.176, "mean_absolute_difference_as_percent_of_the_mean_size": 50.5, "mean_absolute_difference_in_changes_between_members_as_percent_of_their_mean_size": 14.9}, "RPBE against r²SCAN+rVV10": {"on_each_member's_sign": {"agree": 31, "disagree": 18, "too_close_to_tell": 1}, "on_each_pair's_order": {"agree": 996, "disagree": 110, "too_close_to_tell": 119}, "mean_difference": 0.841, "mean_absolute_difference_as_percent_of_the_mean_size": 241.0, "mean_absolute_difference_in_changes_between_members_as_percent_of_their_mean_size": 44.0}, "ωB97M-V on a cluster against r²SCAN+rVV10": {"on_each_member's_sign": {"agree": 45, "disagree": 3, "too_close_to_tell": 2}, "on_each_pair's_order": {"agree": 1071, "disagree": 48, "too_close_to_tell": 106}, "mean_difference": 0.0814, "mean_absolute_difference_as_percent_of_the_mean_size": 30.7, "mean_absolute_difference_in_changes_between_members_as_percent_of_their_mean_size": 25.9}, "CCSD(T) on a cluster against r²SCAN+rVV10": {"on_each_member's_sign": {"agree": 15, "disagree": 1, "too_close_to_tell": 1}, "on_each_pair's_order": {"agree": 124, "disagree": 1, "too_close_to_tell": 11}, "mean_difference": 0.129, "mean_absolute_difference_as_percent_of_the_mean_size": 36.4, "mean_absolute_difference_in_changes_between_members_as_percent_of_their_mean_size": 13.0}}}, {"quantity": "the adsorption energy, in eV", "methods_and_checks": [{"for": ["Al(CH₃)₃(g) → Al(CH₃)₂* + CH₃*", "AlCl₃(g) → AlCl₂* + Cl*", "AsCl₃(g) → AsCl₂* + Cl*", "AsH₂C(CH₃)₃(g) → AsHC(CH₃)₃* + H*", "AsH₃(g) → AsH₂* + H*", "B(CH₃)₃(g) → B(CH₃)₂* + CH₃*", "BCl₃(g) → BCl₂* + Cl*", "BH₃(g) → BH₂* + H*", "Ga(CH₃)₃(g) → Ga(CH₃)₂* + CH₃*", "Ga(C₂H₅)₃(g) → Ga(C₂H₅)₂* + C₂H₅*", "GeCl₄(g) → GeCl₃* + Cl*", "GeH₃CH₃(g) → GeH₂CH₃* + H*", "GeH₃Cl(g) → GeH₃* + Cl*", "GeH₃C₄H₉(g) → GeH₂C₄H₉* + H*", "GeH₃SiH₃(g) → GeH₂SiH₃* + H*", "GeH₃SiH₃(g) → GeH₃* + SiH₃*", "GeH₄(g) → GeH₃* + H*", "Ge₂H₆(g) → GeH₃* + GeH₃*", "Ge₂H₆(g) → Ge₂H₅* + H*", "H₂O(g) → OH* + H*", "H₂S(g) → SH* + H*", "H₂Se(g) → SeH* + H*", "In(CH₃)₃(g) → In(CH₃)₂* + CH₃*", "NH₃(g) → NH₂* + H*", "P(SiH₃)₃(g) → P(SiH₃)₂* + SiH₃*", "PCl₃(g) → PCl₂* + Cl*", "PH₂C(CH₃)₃(g) → PHC(CH₃)₃* + H*", "PH₃(g) → PH₂* + H*", "Sb(CH₃)₃(g) → Sb(CH₃)₂* + CH₃*", "SbCl₃(g) → SbCl₂* + Cl*", "SbH₃(g) → SbH₂* + H*", "Si(SiH₃)₄(g) → Si(SiH₃)₃* + SiH₃*", "SiCl₄(g) → SiCl₃* + Cl*", "SiF₄(g) → SiF₃* + F*", "SiHCl₃(g) → SiCl₃* + H*", "SiHCl₃(g) → SiHCl₂* + Cl*", "SiH₂Br₂(g) → SiH₂Br* + Br*", "SiH₂Cl₂(g) → SiHCl₂* + H*", "SiH₂Cl₂(g) → SiH₂Cl* + Cl*", "SiH₂I₂(g) → SiH₂I* + I*", "SiH₃CH₃(g) → SiH₂CH₃* + H*", "SiH₃CH₃(g) → SiH₃* + CH₃*", "SiH₃Cl(g) → SiH₂Cl* + H*", "SiH₃Cl(g) → SiH₃* + Cl*", "SiH₄(g) → SiH₃* + H*", "Si₂Cl₆(g) → Si₂Cl₅* + Cl*", "Si₂H₆(g) → SiH₃* + SiH₃*", "Si₂H₆(g) → Si₂H₅* + H*", "Si₃H₈(g) → SiH(SiH₃)₂* + H*", "Si₃H₈(g) → Si₂H₅* + SiH₃*", "Si₃H₈(g) → Si₃H₇* + H*", "Si₄H₁₀(g) → Si₂H₅* + Si₂H₅*", "SnH₄(g) → SnH₃* + H*"], "about": "Plane-wave PAW DFT on slabs in the DFT code, with no zero-point terms. A learned potential proposed the structures, r²SCAN+rVV10 converged them, and any other method is a single point on those. This sort of step missed our check against measurements. Against 3 measured activation energies of hydrides' and HCl's sticking on Si(001) and Ge(001), with zero-point terms added and the lowest of our mechanisms for each, r²SCAN+rVV10 was off by 0.33 eV on average (98% of their mean size), and too low in each. On the same structures the error was 0.26 eV (77%) in HSE06-D3(BJ), 0.21 eV (62%) in rev-vdW-DF2, 0.19 eV (57%) in RPBE. An apparent activation energy of sticking is only a rough measure of the saddle's energy from the gas. RPBE has no dispersion term, so can put a state that dispersion binds, as it does a large adsorbed molecule, far too high. The methods' agreement is therefore also counted without it. A value “on a cluster” is a hybrid's on the slab, corrected to the named method on a cluster that is cut from it, and so isn't independent of that hybrid's."}, {"for": ["B₂H₆(g) → BH₃* + BH₃(g)", "InCl₃(g) → InCl₂* + Cl*", "PH₂C(CH₃)₃(g) → PH₂* + C(CH₃)₃*", "Si₂Cl₆(g) → SiCl₃* + SiCl₃*"], "about": "Plane-wave PAW DFT on slabs in the DFT code, with no zero-point terms. A learned potential proposed the structures, r²SCAN+rVV10 converged them, and any other method is a single point on those. This sort of step missed our check against measurements. Against 3 measured activation energies of hydrides' and HCl's sticking on Si(001) and Ge(001), with zero-point terms added and the lowest of our mechanisms for each, r²SCAN+rVV10 was off by 0.33 eV on average (98% of their mean size), and too low in each. On the same structures the error was 0.26 eV (77%) in HSE06-D3(BJ), 0.21 eV (62%) in rev-vdW-DF2, 0.19 eV (57%) in RPBE. An apparent activation energy of sticking is only a rough measure of the saddle's energy from the gas. RPBE has no dispersion term, so can put a state that dispersion binds, as it does a large adsorbed molecule, far too high. The methods' agreement is therefore also counted without it."}], "members": [{"member": "Al(CH₃)₃(g) → Al(CH₃)₂* + CH₃*", "note": "Its own record lists a doubt.", "r²SCAN+rVV10": -0.73, "HSE06-D3(BJ)": -0.82, "rev-vdW-DF2": -0.58, "RPBE": 0.07, "ωB97M-V on a cluster": -0.77}, {"member": "AlCl₃(g) → AlCl₂* + Cl*", "r²SCAN+rVV10": -1.59, "HSE06-D3(BJ)": -1.79, "rev-vdW-DF2": -1.26, "RPBE": -0.53, "ωB97M-V on a cluster": -1.72}, {"member": "AsCl₃(g) → AsCl₂* + Cl*", "r²SCAN+rVV10": -0.57, "HSE06-D3(BJ)": -0.7, "rev-vdW-DF2": -0.48, "RPBE": 0.22, "ωB97M-V on a cluster": -0.59}, {"member": "AsH₂C(CH₃)₃(g) → AsHC(CH₃)₃* + H*", "r²SCAN+rVV10": -1.09, "HSE06-D3(BJ)": -1.32, "rev-vdW-DF2": -0.85, "RPBE": -0.04, "ωB97M-V on a cluster": -1.19}, {"member": "AsH₃(g) → AsH₂* + H*", "r²SCAN+rVV10": -0.66, "CCSD(T) on a cluster": -0.73, "HSE06-D3(BJ)": -0.84, "rev-vdW-DF2": -0.48, "RPBE": 0.02, "ωB97M-V on a cluster": -0.75}, {"member": "B(CH₃)₃(g) → B(CH₃)₂* + CH₃*", "r²SCAN+rVV10": -0.36, "HSE06-D3(BJ)": -0.46, "rev-vdW-DF2": -0.33, "RPBE": 0.25, "ωB97M-V on a cluster": -0.44}, {"member": "BCl₃(g) → BCl₂* + Cl*", "note": "Its own record lists a doubt.", "r²SCAN+rVV10": -0.35, "HSE06-D3(BJ)": -0.47, "rev-vdW-DF2": -0.32, "RPBE": 0.23, "ωB97M-V on a cluster": -0.46}, {"member": "BH₃(g) → BH₂* + H*", "r²SCAN+rVV10": -1.2, "CCSD(T) on a cluster": -1.02, "HSE06-D3(BJ)": -1.19, "rev-vdW-DF2": -0.88, "RPBE": -0.54, "ωB97M-V on a cluster": -1.01}, {"member": "B₂H₆(g) → BH₃* + BH₃(g)", "r²SCAN+rVV10": -0.29, "HSE06-D3(BJ)": -0.39, "rev-vdW-DF2": -0.25, "RPBE": 0.19}, {"member": "Ga(CH₃)₃(g) → Ga(CH₃)₂* + CH₃*", "r²SCAN+rVV10": -0.65, "HSE06-D3(BJ)": -0.71, "rev-vdW-DF2": -0.51, "RPBE": 0.15, "ωB97M-V on a cluster": -0.66}, {"member": "Ga(C₂H₅)₃(g) → Ga(C₂H₅)₂* + C₂H₅*", "note": "Its own record lists a doubt.", "r²SCAN+rVV10": -0.84, "HSE06-D3(BJ)": -0.94, "rev-vdW-DF2": -0.7, "RPBE": 0.29, "ωB97M-V on a cluster": -0.85}, {"member": "GeCl₄(g) → GeCl₃* + Cl*", "r²SCAN+rVV10": -0.39, "HSE06-D3(BJ)": -0.55, "rev-vdW-DF2": -0.35, "RPBE": 0.25, "ωB97M-V on a cluster": -0.52}, {"member": "GeH₃CH₃(g) → GeH₂CH₃* + H*", "r²SCAN+rVV10": -0.47, "HSE06-D3(BJ)": -0.58, "rev-vdW-DF2": -0.38, "RPBE": 0.16, "ωB97M-V on a cluster": -0.52}, {"member": "GeH₃Cl(g) → GeH₃* + Cl*", "r²SCAN+rVV10": -0.46, "HSE06-D3(BJ)": -0.56, "rev-vdW-DF2": -0.38, "RPBE": 0.19, "ωB97M-V on a cluster": -0.57}, {"member": "GeH₃C₄H₉(g) → GeH₂C₄H₉* + H*", "r²SCAN+rVV10": -0.6, "HSE06-D3(BJ)": -0.76, "rev-vdW-DF2": -0.52, "RPBE": 0.25, "ωB97M-V on a cluster": -0.69}, {"member": "GeH₃SiH₃(g) → GeH₂SiH₃* + H*", "r²SCAN+rVV10": -0.45, "HSE06-D3(BJ)": -0.62, "rev-vdW-DF2": -0.38, "RPBE": 0.22, "ωB97M-V on a cluster": -0.54}, {"member": "GeH₃SiH₃(g) → GeH₃* + SiH₃*", "note": "Its own record lists a doubt.", "r²SCAN+rVV10": -0.44, "HSE06-D3(BJ)": -0.61, "rev-vdW-DF2": -0.38, "RPBE": 0.22, "ωB97M-V on a cluster": -0.53}, {"member": "GeH₄(g) → GeH₃* + H*", "r²SCAN+rVV10": -0.32, "CCSD(T) on a cluster": -0.35, "HSE06-D3(BJ)": -0.45, "rev-vdW-DF2": -0.26, "RPBE": 0.18, "ωB97M-V on a cluster": -0.39}, {"member": "Ge₂H₆(g) → GeH₃* + GeH₃*", "note": "Its own record lists a doubt.", "r²SCAN+rVV10": -0.45, "HSE06-D3(BJ)": -0.62, "rev-vdW-DF2": -0.38, "RPBE": 0.22, "ωB97M-V on a cluster": -0.53}, {"member": "Ge₂H₆(g) → Ge₂H₅* + H*", "r²SCAN+rVV10": -0.45, "HSE06-D3(BJ)": -0.62, "rev-vdW-DF2": -0.38, "RPBE": 0.21, "ωB97M-V on a cluster": -0.53}, {"member": "H₂O(g) → OH* + H*", "r²SCAN+rVV10": -0.71, "CCSD(T) on a cluster": -0.64, "HSE06-D3(BJ)": -0.66, "rev-vdW-DF2": -0.59, "RPBE": -0.21, "ωB97M-V on a cluster": -0.74}, {"member": "H₂S(g) → SH* + H*", "r²SCAN+rVV10": -0.72, "CCSD(T) on a cluster": -0.71, "HSE06-D3(BJ)": -0.81, "rev-vdW-DF2": -0.61, "RPBE": -0.11, "ωB97M-V on a cluster": -0.76}, {"member": "H₂Se(g) → SeH* + H*", "r²SCAN+rVV10": -0.73, "CCSD(T) on a cluster": -0.75, "HSE06-D3(BJ)": -0.86, "rev-vdW-DF2": -0.62, "RPBE": -0.11, "ωB97M-V on a cluster": -0.78}, {"member": "In(CH₃)₃(g) → In(CH₃)₂* + CH₃*", "r²SCAN+rVV10": -0.73, "HSE06-D3(BJ)": -0.82, "rev-vdW-DF2": -0.57, "RPBE": 0.14, "ωB97M-V on a cluster": -0.79}, {"member": "InCl₃(g) → InCl₂* + Cl*", "note": "Its own record lists a doubt. A deeper minimum, in which a bond had already parted, isn't counted.", "r²SCAN+rVV10": -1.22, "HSE06-D3(BJ)": -1.37, "rev-vdW-DF2": -1.07, "RPBE": -0.19}, {"member": "NH₃(g) → NH₂* + H*", "r²SCAN+rVV10": -1.2, "CCSD(T) on a cluster": -1.2, "HSE06-D3(BJ)": -1.22, "rev-vdW-DF2": -1.02, "RPBE": -0.59, "ωB97M-V on a cluster": -1.25}, {"member": "P(SiH₃)₃(g) → P(SiH₃)₂* + SiH₃*", "r²SCAN+rVV10": -0.95, "HSE06-D3(BJ)": -1.28, "rev-vdW-DF2": -0.83, "RPBE": 0.21, "ωB97M-V on a cluster": -1.13}, {"member": "PCl₃(g) → PCl₂* + Cl*", "note": "Its own record lists a doubt.", "r²SCAN+rVV10": -0.59, "HSE06-D3(BJ)": -0.75, "rev-vdW-DF2": -0.41, "RPBE": 0.37, "ωB97M-V on a cluster": -0.59}, {"member": "PH₂C(CH₃)₃(g) → PHC(CH₃)₃* + H*", "r²SCAN+rVV10": -1.37, "HSE06-D3(BJ)": -1.57, "rev-vdW-DF2": -1.12, "RPBE": -0.25, "ωB97M-V on a cluster": -1.44}, {"member": "PH₂C(CH₃)₃(g) → PH₂* + C(CH₃)₃*", "r²SCAN+rVV10": -1.37, "HSE06-D3(BJ)": -1.57, "rev-vdW-DF2": -1.12, "RPBE": -0.25}, {"member": "PH₃(g) → PH₂* + H*", "r²SCAN+rVV10": -0.87, "CCSD(T) on a cluster": -0.9, "HSE06-D3(BJ)": -1.02, "rev-vdW-DF2": -0.68, "RPBE": -0.18, "ωB97M-V on a cluster": -0.9}, {"member": "Sb(CH₃)₃(g) → Sb(CH₃)₂* + CH₃*", "note": "Its own record lists a doubt.", "r²SCAN+rVV10": -1.21, "HSE06-D3(BJ)": -1.44, "rev-vdW-DF2": -0.96, "RPBE": -0.14, "ωB97M-V on a cluster": -1.31}, {"member": "SbCl₃(g) → SbCl₂* + Cl*", "r²SCAN+rVV10": -0.57, "HSE06-D3(BJ)": -0.77, "rev-vdW-DF2": -0.5, "RPBE": 0.29, "ωB97M-V on a cluster": -0.65}, {"member": "SbH₃(g) → SbH₂* + H*", "r²SCAN+rVV10": -0.7, "CCSD(T) on a cluster": -0.78, "HSE06-D3(BJ)": -0.91, "rev-vdW-DF2": -0.52, "RPBE": 0.0, "ωB97M-V on a cluster": -0.81}, {"member": "Si(SiH₃)₄(g) → Si(SiH₃)₃* + SiH₃*", "r²SCAN+rVV10": -0.57, "HSE06-D3(BJ)": -0.86, "rev-vdW-DF2": -0.51, "RPBE": 0.44, "ωB97M-V on a cluster": -0.75}, {"member": "SiCl₄(g) → SiCl₃* + Cl*", "r²SCAN+rVV10": -0.36, "HSE06-D3(BJ)": -0.53, "rev-vdW-DF2": -0.33, "RPBE": 0.24, "ωB97M-V on a cluster": -0.49}, {"member": "SiF₄(g) → SiF₃* + F*", "note": "Its own record lists a doubt.", "r²SCAN+rVV10": -0.24, "HSE06-D3(BJ)": -0.28, "rev-vdW-DF2": -0.18, "RPBE": 0.19, "ωB97M-V on a cluster": -0.28}, {"member": "SiHCl₃(g) → SiCl₃* + H*", "r²SCAN+rVV10": -0.39, "HSE06-D3(BJ)": -0.57, "rev-vdW-DF2": -0.36, "RPBE": 0.3, "ωB97M-V on a cluster": -0.51}, {"member": "SiHCl₃(g) → SiHCl₂* + Cl*", "r²SCAN+rVV10": -0.36, "HSE06-D3(BJ)": -0.52, "rev-vdW-DF2": -0.32, "RPBE": 0.24, "ωB97M-V on a cluster": -0.49}, {"member": "SiH₂Br₂(g) → SiH₂Br* + Br*", "r²SCAN+rVV10": -0.44, "HSE06-D3(BJ)": -0.61, "rev-vdW-DF2": -0.37, "RPBE": 0.23, "ωB97M-V on a cluster": -0.57}, {"member": "SiH₂Cl₂(g) → SiHCl₂* + H*", "r²SCAN+rVV10": -0.38, "HSE06-D3(BJ)": -0.55, "rev-vdW-DF2": -0.34, "RPBE": 0.25, "ωB97M-V on a cluster": -0.48}, {"member": "SiH₂Cl₂(g) → SiH₂Cl* + Cl*", "r²SCAN+rVV10": -0.36, "HSE06-D3(BJ)": -0.5, "rev-vdW-DF2": -0.31, "RPBE": 0.23, "ωB97M-V on a cluster": -0.48}, {"member": "SiH₂I₂(g) → SiH₂I* + I*", "r²SCAN+rVV10": -0.57, "HSE06-D3(BJ)": -0.8, "rev-vdW-DF2": -0.48, "RPBE": 0.21, "ωB97M-V on a cluster": -0.72}, {"member": "SiH₃CH₃(g) → SiH₂CH₃* + H*", "r²SCAN+rVV10": -0.41, "CCSD(T) on a cluster": -0.44, "HSE06-D3(BJ)": -0.55, "rev-vdW-DF2": -0.35, "RPBE": 0.18, "ωB97M-V on a cluster": -0.49}, {"member": "SiH₃CH₃(g) → SiH₃* + CH₃*", "r²SCAN+rVV10": -0.42, "CCSD(T) on a cluster": -0.44, "HSE06-D3(BJ)": -0.55, "rev-vdW-DF2": -0.36, "RPBE": 0.18, "ωB97M-V on a cluster": -0.49}, {"member": "SiH₃Cl(g) → SiH₂Cl* + H*", "r²SCAN+rVV10": -0.36, "CCSD(T) on a cluster": -0.38, "HSE06-D3(BJ)": -0.5, "rev-vdW-DF2": -0.29, "RPBE": 0.2, "ωB97M-V on a cluster": -0.43}, {"member": "SiH₃Cl(g) → SiH₃* + Cl*", "r²SCAN+rVV10": -0.37, "CCSD(T) on a cluster": -0.42, "HSE06-D3(BJ)": -0.49, "rev-vdW-DF2": -0.32, "RPBE": 0.2, "ωB97M-V on a cluster": -0.48}, {"member": "SiH₄(g) → SiH₃* + H*", "r²SCAN+rVV10": -0.29, "CCSD(T) on a cluster": -0.33, "HSE06-D3(BJ)": -0.42, "rev-vdW-DF2": -0.25, "RPBE": 0.18, "ωB97M-V on a cluster": -0.38}, {"member": "Si₂Cl₆(g) → SiCl₃* + SiCl₃*", "r²SCAN+rVV10": -0.44, "HSE06-D3(BJ)": -0.67, "rev-vdW-DF2": -0.41, "RPBE": 0.34}, {"member": "Si₂Cl₆(g) → Si₂Cl₅* + Cl*", "r²SCAN+rVV10": -0.45, "HSE06-D3(BJ)": -0.66, "rev-vdW-DF2": -0.42, "RPBE": 0.36, "ωB97M-V on a cluster": -0.61}, {"member": "Si₂H₆(g) → SiH₃* + SiH₃*", "r²SCAN+rVV10": -0.39, "CCSD(T) on a cluster": -0.46, "HSE06-D3(BJ)": -0.58, "rev-vdW-DF2": -0.35, "RPBE": 0.25, "ωB97M-V on a cluster": -0.5}, {"member": "Si₂H₆(g) → Si₂H₅* + H*", "r²SCAN+rVV10": -0.44, "CCSD(T) on a cluster": -0.51, "HSE06-D3(BJ)": -0.62, "rev-vdW-DF2": -0.38, "RPBE": 0.24, "ωB97M-V on a cluster": -0.55}, {"member": "Si₃H₈(g) → SiH(SiH₃)₂* + H*", "r²SCAN+rVV10": -0.54, "HSE06-D3(BJ)": -0.77, "rev-vdW-DF2": -0.48, "RPBE": 0.31, "ωB97M-V on a cluster": -0.68}, {"member": "Si₃H₈(g) → Si₂H₅* + SiH₃*", "r²SCAN+rVV10": -0.54, "HSE06-D3(BJ)": -0.77, "rev-vdW-DF2": -0.48, "RPBE": 0.32, "ωB97M-V on a cluster": -0.68}, {"member": "Si₃H₈(g) → Si₃H₇* + H*", "note": "Its own record lists a doubt.", "r²SCAN+rVV10": -0.51, "HSE06-D3(BJ)": -0.75, "rev-vdW-DF2": -0.47, "RPBE": 0.33, "ωB97M-V on a cluster": -0.66}, {"member": "Si₄H₁₀(g) → Si₂H₅* + Si₂H₅*", "r²SCAN+rVV10": -0.62, "HSE06-D3(BJ)": -0.91, "rev-vdW-DF2": -0.56, "RPBE": 0.4, "ωB97M-V on a cluster": -0.8}, {"member": "SnH₄(g) → SnH₃* + H*", "r²SCAN+rVV10": -0.48, "CCSD(T) on a cluster": -0.51, "HSE06-D3(BJ)": -0.6, "rev-vdW-DF2": -0.37, "RPBE": 0.11, "ωB97M-V on a cluster": -0.53}], "agreement": {"margin": 0.03, "all methods but RPBE and ωB97M-V on a cluster and CCSD(T) on a cluster": {"on_each_member's_sign": {"agree": 57, "disagree": 0}, "on_each_pair's_order": {"agree": 1279, "disagree": 49, "too_close_to_tell": 268}}, "all methods": {"on_each_member's_sign": {"agree": 12, "disagree": 43, "too_close_to_tell": 2}, "on_each_pair's_order": {"agree": 749, "disagree": 479, "too_close_to_tell": 368}}, "HSE06-D3(BJ) against r²SCAN+rVV10": {"on_each_member's_sign": {"agree": 57, "disagree": 0}, "on_each_pair's_order": {"agree": 1332, "disagree": 34, "too_close_to_tell": 230}, "mean_difference": -0.156, "mean_absolute_difference_as_percent_of_the_mean_size": 25.5, "mean_absolute_difference_in_changes_between_members_as_percent_of_their_mean_size": 23.4}, "rev-vdW-DF2 against r²SCAN+rVV10": {"on_each_member's_sign": {"agree": 57, "disagree": 0}, "on_each_pair's_order": {"agree": 1321, "disagree": 7, "too_close_to_tell": 268}, "mean_difference": 0.103, "mean_absolute_difference_as_percent_of_the_mean_size": 16.7, "mean_absolute_difference_in_changes_between_members_as_percent_of_their_mean_size": 24.1}, "RPBE against r²SCAN+rVV10": {"on_each_member's_sign": {"agree": 12, "disagree": 43, "too_close_to_tell": 2}, "on_each_pair's_order": {"agree": 853, "disagree": 357, "too_close_to_tell": 386}, "mean_difference": 0.743, "mean_absolute_difference_as_percent_of_the_mean_size": 120.2, "mean_absolute_difference_in_changes_between_members_as_percent_of_their_mean_size": 65.1}, "ωB97M-V on a cluster against r²SCAN+rVV10": {"on_each_member's_sign": {"agree": 53, "disagree": 0}, "on_each_pair's_order": {"agree": 1137, "disagree": 12, "too_close_to_tell": 229}, "mean_difference": -0.0858, "mean_absolute_difference_as_percent_of_the_mean_size": 15.4, "mean_absolute_difference_in_changes_between_members_as_percent_of_their_mean_size": 20.1}, "CCSD(T) on a cluster against r²SCAN+rVV10": {"on_each_member's_sign": {"agree": 17, "disagree": 0}, "on_each_pair's_order": {"agree": 113, "disagree": 1, "too_close_to_tell": 22}, "mean_difference": -0.0176, "mean_absolute_difference_as_percent_of_the_mean_size": 8.0, "mean_absolute_difference_in_changes_between_members_as_percent_of_their_mean_size": 19.2}}}, {"quantity": "the reaction energy, in eV", "methods_and_checks": [{"for": ["Al(CH₃)₃(g) → Al(CH₃)₂* + CH₃*", "AlCl₃(g) → AlCl₂* + Cl*", "AsCl₃(g) → AsCl₂* + Cl*", "AsH₂C(CH₃)₃(g) → AsHC(CH₃)₃* + H*", "AsH₃(g) → AsH₂* + H*", "B(CH₃)₃(g) → B(CH₃)₂* + CH₃*", "BCl₃(g) → BCl₂* + Cl*", "BH₃(g) → BH₂* + H*", "Ga(CH₃)₃(g) → Ga(CH₃)₂* + CH₃*", "Ga(C₂H₅)₃(g) → Ga(C₂H₅)₂* + C₂H₅*", "GeCl₄(g) → GeCl₃* + Cl*", "GeH₃CH₃(g) → GeH₂CH₃* + H*", "GeH₃Cl(g) → GeH₃* + Cl*", "GeH₃C₄H₉(g) → GeH₂C₄H₉* + H*", "GeH₃SiH₃(g) → GeH₂SiH₃* + H*", "GeH₃SiH₃(g) → GeH₃* + SiH₃*", "GeH₄(g) → GeH₃* + H*", "Ge₂H₆(g) → GeH₃* + GeH₃*", "Ge₂H₆(g) → Ge₂H₅* + H*", "H₂O(g) → OH* + H*", "H₂S(g) → SH* + H*", "H₂Se(g) → SeH* + H*", "In(CH₃)₃(g) → In(CH₃)₂* + CH₃*", "NH₃(g) → NH₂* + H*", "P(SiH₃)₃(g) → P(SiH₃)₂* + SiH₃*", "PCl₃(g) → PCl₂* + Cl*", "PH₂C(CH₃)₃(g) → PHC(CH₃)₃* + H*", "PH₃(g) → PH₂* + H*", "Sb(CH₃)₃(g) → Sb(CH₃)₂* + CH₃*", "SbCl₃(g) → SbCl₂* + Cl*", "SbH₃(g) → SbH₂* + H*", "Si(SiH₃)₄(g) → Si(SiH₃)₃* + SiH₃*", "SiCl₄(g) → SiCl₃* + Cl*", "SiF₄(g) → SiF₃* + F*", "SiHCl₃(g) → SiCl₃* + H*", "SiHCl₃(g) → SiHCl₂* + Cl*", "SiH₂Br₂(g) → SiH₂Br* + Br*", "SiH₂Cl₂(g) → SiHCl₂* + H*", "SiH₂Cl₂(g) → SiH₂Cl* + Cl*", "SiH₂I₂(g) → SiH₂I* + I*", "SiH₃CH₃(g) → SiH₂CH₃* + H*", "SiH₃CH₃(g) → SiH₃* + CH₃*", "SiH₃Cl(g) → SiH₂Cl* + H*", "SiH₃Cl(g) → SiH₃* + Cl*", "SiH₄(g) → SiH₃* + H*", "Si₂Cl₆(g) → Si₂Cl₅* + Cl*", "Si₂H₆(g) → SiH₃* + SiH₃*", "Si₂H₆(g) → Si₂H₅* + H*", "Si₃H₈(g) → SiH(SiH₃)₂* + H*", "Si₃H₈(g) → Si₂H₅* + SiH₃*", "Si₃H₈(g) → Si₃H₇* + H*", "Si₄H₁₀(g) → Si₂H₅* + Si₂H₅*", "SnCl₄(g) → SnCl₃* + Cl*", "SnH₄(g) → SnH₃* + H*"], "about": "Plane-wave PAW DFT on slabs in the DFT code, with no zero-point terms. A learned potential proposed the structures, r²SCAN+rVV10 converged them, and any other method is a single point on those. This sort of step missed our check against measurements. Against 3 measured activation energies of hydrides' and HCl's sticking on Si(001) and Ge(001), with zero-point terms added and the lowest of our mechanisms for each, r²SCAN+rVV10 was off by 0.33 eV on average (98% of their mean size), and too low in each. On the same structures the error was 0.26 eV (77%) in HSE06-D3(BJ), 0.21 eV (62%) in rev-vdW-DF2, 0.19 eV (57%) in RPBE. An apparent activation energy of sticking is only a rough measure of the saddle's energy from the gas. RPBE has no dispersion term, so can put a state that dispersion binds, as it does a large adsorbed molecule, far too high. The methods' agreement is therefore also counted without it. A value “on a cluster” is a hybrid's on the slab, corrected to the named method on a cluster that is cut from it, and so isn't independent of that hybrid's."}, {"for": ["B₂H₆(g) → BH₃* + BH₃(g)", "GaCl₃(g) → GaCl₂* + Cl*", "InCl₃(g) → InCl₂* + Cl*", "PH₂C(CH₃)₃(g) → PH₂* + C(CH₃)₃*", "Si₂Cl₆(g) → SiCl₃* + SiCl₃*"], "about": "Plane-wave PAW DFT on slabs in the DFT code, with no zero-point terms. A learned potential proposed the structures, r²SCAN+rVV10 converged them, and any other method is a single point on those. This sort of step missed our check against measurements. Against 3 measured activation energies of hydrides' and HCl's sticking on Si(001) and Ge(001), with zero-point terms added and the lowest of our mechanisms for each, r²SCAN+rVV10 was off by 0.33 eV on average (98% of their mean size), and too low in each. On the same structures the error was 0.26 eV (77%) in HSE06-D3(BJ), 0.21 eV (62%) in rev-vdW-DF2, 0.19 eV (57%) in RPBE. An apparent activation energy of sticking is only a rough measure of the saddle's energy from the gas. RPBE has no dispersion term, so can put a state that dispersion binds, as it does a large adsorbed molecule, far too high. The methods' agreement is therefore also counted without it."}], "members": [{"member": "Al(CH₃)₃(g) → Al(CH₃)₂* + CH₃*", "note": "Its own record lists a doubt.", "r²SCAN+rVV10": -1.91, "HSE06-D3(BJ)": -2.1, "rev-vdW-DF2": -1.52, "RPBE": -0.75, "ωB97M-V on a cluster": -2.01}, {"member": "AlCl₃(g) → AlCl₂* + Cl*", "r²SCAN+rVV10": -1.34, "HSE06-D3(BJ)": -1.59, "rev-vdW-DF2": -1.02, "RPBE": -0.29, "ωB97M-V on a cluster": -1.5}, {"member": "AsCl₃(g) → AsCl₂* + Cl*", "r²SCAN+rVV10": -2.38, "HSE06-D3(BJ)": -2.62, "rev-vdW-DF2": -1.96, "RPBE": -1.05}, {"member": "AsH₂C(CH₃)₃(g) → AsHC(CH₃)₃* + H*", "r²SCAN+rVV10": -2.0, "HSE06-D3(BJ)": -2.18, "rev-vdW-DF2": -1.58, "RPBE": -0.78}, {"member": "AsH₃(g) → AsH₂* + H*", "r²SCAN+rVV10": -1.88, "HSE06-D3(BJ)": -2.02, "rev-vdW-DF2": -1.47, "RPBE": -1.01}, {"member": "B(CH₃)₃(g) → B(CH₃)₂* + CH₃*", "r²SCAN+rVV10": -1.18, "HSE06-D3(BJ)": -1.29, "rev-vdW-DF2": -0.77, "RPBE": 0.01, "ωB97M-V on a cluster": -1.28}, {"member": "BCl₃(g) → BCl₂* + Cl*", "note": "Its own record lists a doubt.", "r²SCAN+rVV10": -1.48, "HSE06-D3(BJ)": -1.62, "rev-vdW-DF2": -1.08, "RPBE": -0.31, "ωB97M-V on a cluster": -1.62}, {"member": "BH₃(g) → BH₂* + H*", "r²SCAN+rVV10": -1.42, "CCSD(T) on a cluster": -1.39, "HSE06-D3(BJ)": -1.43, "rev-vdW-DF2": -1.03, "RPBE": -0.7, "ωB97M-V on a cluster": -1.38}, {"member": "B₂H₆(g) → BH₃* + BH₃(g)", "note": "In rev-vdW-DF2 and RPBE another of its products lies lower.", "r²SCAN+rVV10": 0.95, "HSE06-D3(BJ)": 0.98, "rev-vdW-DF2": 1.17, "RPBE": 1.4}, {"member": "Ga(CH₃)₃(g) → Ga(CH₃)₂* + CH₃*", "r²SCAN+rVV10": -2.1, "HSE06-D3(BJ)": -2.28, "rev-vdW-DF2": -1.7, "RPBE": -0.9, "ωB97M-V on a cluster": -2.21}, {"member": "Ga(C₂H₅)₃(g) → Ga(C₂H₅)₂* + C₂H₅*", "note": "Its own record lists a doubt.", "r²SCAN+rVV10": -2.41, "HSE06-D3(BJ)": -2.57, "rev-vdW-DF2": -1.98, "RPBE": -0.86}, {"member": "GaCl₃(g) → GaCl₂* + Cl*", "note": "Its own record lists a doubt.", "r²SCAN+rVV10": -2.06, "HSE06-D3(BJ)": -2.27, "rev-vdW-DF2": -1.72, "RPBE": -0.94}, {"member": "GeCl₄(g) → GeCl₃* + Cl*", "r²SCAN+rVV10": -2.25, "HSE06-D3(BJ)": -2.47, "rev-vdW-DF2": -1.94, "RPBE": -0.94, "ωB97M-V on a cluster": -2.4}, {"member": "GeH₃CH₃(g) → GeH₂CH₃* + H*", "r²SCAN+rVV10": -1.83, "HSE06-D3(BJ)": -1.97, "rev-vdW-DF2": -1.41, "RPBE": -0.86}, {"member": "GeH₃Cl(g) → GeH₃* + Cl*", "r²SCAN+rVV10": -2.01, "HSE06-D3(BJ)": -2.16, "rev-vdW-DF2": -1.62, "RPBE": -0.95, "ωB97M-V on a cluster": -2.12}, {"member": "GeH₃C₄H₉(g) → GeH₂C₄H₉* + H*", "r²SCAN+rVV10": -1.97, "HSE06-D3(BJ)": -2.15, "rev-vdW-DF2": -1.56, "RPBE": -0.78}, {"member": "GeH₃SiH₃(g) → GeH₂SiH₃* + H*", "r²SCAN+rVV10": -1.91, "HSE06-D3(BJ)": -2.09, "rev-vdW-DF2": -1.5, "RPBE": -0.9}, {"member": "GeH₃SiH₃(g) → GeH₃* + SiH₃*", "note": "Its own record lists a doubt.", "r²SCAN+rVV10": -1.99, "HSE06-D3(BJ)": -2.23, "rev-vdW-DF2": -1.57, "RPBE": -0.78}, {"member": "GeH₄(g) → GeH₃* + H*", "r²SCAN+rVV10": -1.76, "CCSD(T) on a cluster": -1.89, "HSE06-D3(BJ)": -1.9, "rev-vdW-DF2": -1.35, "RPBE": -0.9, "ωB97M-V on a cluster": -1.87}, {"member": "Ge₂H₆(g) → GeH₃* + GeH₃*", "note": "Its own record lists a doubt.", "r²SCAN+rVV10": -2.01, "HSE06-D3(BJ)": -2.25, "rev-vdW-DF2": -1.59, "RPBE": -0.79}, {"member": "Ge₂H₆(g) → Ge₂H₅* + H*", "r²SCAN+rVV10": -1.91, "HSE06-D3(BJ)": -2.1, "rev-vdW-DF2": -1.5, "RPBE": -0.9}, {"member": "H₂O(g) → OH* + H*", "r²SCAN+rVV10": -1.45, "CCSD(T) on a cluster": -1.42, "HSE06-D3(BJ)": -1.34, "rev-vdW-DF2": -1.04, "RPBE": -0.73, "ωB97M-V on a cluster": -1.45}, {"member": "H₂S(g) → SH* + H*", "r²SCAN+rVV10": -1.86, "CCSD(T) on a cluster": -1.91, "HSE06-D3(BJ)": -1.92, "rev-vdW-DF2": -1.45, "RPBE": -1.03, "ωB97M-V on a cluster": -1.93}, {"member": "H₂Se(g) → SeH* + H*", "r²SCAN+rVV10": -2.05, "CCSD(T) on a cluster": -2.15, "HSE06-D3(BJ)": -2.16, "rev-vdW-DF2": -1.63, "RPBE": -1.18, "ωB97M-V on a cluster": -2.14}, {"member": "In(CH₃)₃(g) → In(CH₃)₂* + CH₃*", "r²SCAN+rVV10": -2.53, "HSE06-D3(BJ)": -2.68, "rev-vdW-DF2": -2.08, "RPBE": -1.19, "ωB97M-V on a cluster": -2.6}, {"member": "InCl₃(g) → InCl₂* + Cl*", "note": "Its own record lists a doubt. A deeper minimum, in which a bond had already parted, isn't counted.", "r²SCAN+rVV10": -2.33, "HSE06-D3(BJ)": -2.57, "rev-vdW-DF2": -1.97, "RPBE": -1.16}, {"member": "NH₃(g) → NH₂* + H*", "r²SCAN+rVV10": -1.2, "CCSD(T) on a cluster": -1.24, "HSE06-D3(BJ)": -1.16, "rev-vdW-DF2": -0.8, "RPBE": -0.44, "ωB97M-V on a cluster": -1.25}, {"member": "P(SiH₃)₃(g) → P(SiH₃)₂* + SiH₃*", "r²SCAN+rVV10": -1.82, "HSE06-D3(BJ)": -2.22, "rev-vdW-DF2": -1.46, "RPBE": -0.28}, {"member": "PCl₃(g) → PCl₂* + Cl*", "note": "Its own record lists a doubt.", "r²SCAN+rVV10": -2.28, "HSE06-D3(BJ)": -2.5, "rev-vdW-DF2": -1.87, "RPBE": -0.97, "ωB97M-V on a cluster": -2.44}, {"member": "PH₂C(CH₃)₃(g) → PHC(CH₃)₃* + H*", "r²SCAN+rVV10": -1.79, "HSE06-D3(BJ)": -1.95, "rev-vdW-DF2": -1.38, "RPBE": -0.57}, {"member": "PH₂C(CH₃)₃(g) → PH₂* + C(CH₃)₃*", "r²SCAN+rVV10": -1.49, "HSE06-D3(BJ)": -1.7, "rev-vdW-DF2": -1.04, "RPBE": 0.15}, {"member": "PH₃(g) → PH₂* + H*", "r²SCAN+rVV10": -1.65, "CCSD(T) on a cluster": -1.74, "HSE06-D3(BJ)": -1.76, "rev-vdW-DF2": -1.23, "RPBE": -0.78, "ωB97M-V on a cluster": -1.73}, {"member": "Sb(CH₃)₃(g) → Sb(CH₃)₂* + CH₃*", "note": "Its own record lists a doubt.", "r²SCAN+rVV10": -2.18, "HSE06-D3(BJ)": -2.46, "rev-vdW-DF2": -1.76, "RPBE": -0.84, "ωB97M-V on a cluster": -2.37}, {"member": "SbCl₃(g) → SbCl₂* + Cl*", "r²SCAN+rVV10": -2.17, "HSE06-D3(BJ)": -2.47, "rev-vdW-DF2": -1.79, "RPBE": -0.86}, {"member": "SbH₃(g) → SbH₂* + H*", "r²SCAN+rVV10": -2.08, "CCSD(T) on a cluster": -2.26, "HSE06-D3(BJ)": -2.27, "rev-vdW-DF2": -1.66, "RPBE": -1.17, "ωB97M-V on a cluster": -2.22}, {"member": "Si(SiH₃)₄(g) → Si(SiH₃)₃* + SiH₃*", "r²SCAN+rVV10": -1.98, "HSE06-D3(BJ)": -2.38, "rev-vdW-DF2": -1.59, "RPBE": -0.17}, {"member": "SiCl₄(g) → SiCl₃* + Cl*", "r²SCAN+rVV10": -1.5, "HSE06-D3(BJ)": -1.76, "rev-vdW-DF2": -1.19, "RPBE": -0.26, "ωB97M-V on a cluster": -1.66}, {"member": "SiF₄(g) → SiF₃* + F*", "note": "Its own record lists a doubt.", "r²SCAN+rVV10": -0.57, "HSE06-D3(BJ)": -0.63, "rev-vdW-DF2": -0.27, "RPBE": 0.17, "ωB97M-V on a cluster": -0.61}, {"member": "SiHCl₃(g) → SiCl₃* + H*", "r²SCAN+rVV10": -1.59, "HSE06-D3(BJ)": -1.79, "rev-vdW-DF2": -1.21, "RPBE": -0.45, "ωB97M-V on a cluster": -1.73}, {"member": "SiHCl₃(g) → SiHCl₂* + Cl*", "r²SCAN+rVV10": -1.59, "HSE06-D3(BJ)": -1.84, "rev-vdW-DF2": -1.24, "RPBE": -0.38, "ωB97M-V on a cluster": -1.75}, {"member": "SiH₂Br₂(g) → SiH₂Br* + Br*", "r²SCAN+rVV10": -1.84, "HSE06-D3(BJ)": -2.11, "rev-vdW-DF2": -1.47, "RPBE": -0.65, "ωB97M-V on a cluster": -2.01}, {"member": "SiH₂Cl₂(g) → SiHCl₂* + H*", "r²SCAN+rVV10": -1.74, "HSE06-D3(BJ)": -1.92, "rev-vdW-DF2": -1.32, "RPBE": -0.66, "ωB97M-V on a cluster": -1.86}, {"member": "SiH₂Cl₂(g) → SiH₂Cl* + Cl*", "r²SCAN+rVV10": -1.58, "HSE06-D3(BJ)": -1.79, "rev-vdW-DF2": -1.22, "RPBE": -0.51, "ωB97M-V on a cluster": -1.7}, {"member": "SiH₂I₂(g) → SiH₂I* + I*", "r²SCAN+rVV10": -2.11, "HSE06-D3(BJ)": -2.45, "rev-vdW-DF2": -1.71, "RPBE": -0.76, "ωB97M-V on a cluster": -2.36}, {"member": "SiH₃CH₃(g) → SiH₂CH₃* + H*", "r²SCAN+rVV10": -1.67, "CCSD(T) on a cluster": -1.78, "HSE06-D3(BJ)": -1.82, "rev-vdW-DF2": -1.25, "RPBE": -0.73, "ωB97M-V on a cluster": -1.76}, {"member": "SiH₃CH₃(g) → SiH₃* + CH₃*", "r²SCAN+rVV10": -1.51, "CCSD(T) on a cluster": -1.68, "HSE06-D3(BJ)": -1.69, "rev-vdW-DF2": -1.11, "RPBE": -0.47, "ωB97M-V on a cluster": -1.63}, {"member": "SiH₃Cl(g) → SiH₂Cl* + H*", "r²SCAN+rVV10": -1.69, "CCSD(T) on a cluster": -1.79, "HSE06-D3(BJ)": -1.84, "rev-vdW-DF2": -1.27, "RPBE": -0.74, "ωB97M-V on a cluster": -1.78}, {"member": "SiH₃Cl(g) → SiH₃* + Cl*", "r²SCAN+rVV10": -1.6, "CCSD(T) on a cluster": -1.69, "HSE06-D3(BJ)": -1.78, "rev-vdW-DF2": -1.24, "RPBE": -0.61, "ωB97M-V on a cluster": -1.7}, {"member": "SiH₄(g) → SiH₃* + H*", "r²SCAN+rVV10": -1.62, "CCSD(T) on a cluster": -1.71, "HSE06-D3(BJ)": -1.75, "rev-vdW-DF2": -1.2, "RPBE": -0.78, "ωB97M-V on a cluster": -1.7}, {"member": "Si₂Cl₆(g) → SiCl₃* + SiCl₃*", "r²SCAN+rVV10": -1.51, "HSE06-D3(BJ)": -1.83, "rev-vdW-DF2": -1.15, "RPBE": 0.42}, {"member": "Si₂Cl₆(g) → Si₂Cl₅* + Cl*", "r²SCAN+rVV10": -1.59, "HSE06-D3(BJ)": -1.91, "rev-vdW-DF2": -1.27, "RPBE": -0.08}, {"member": "Si₂H₆(g) → SiH₃* + SiH₃*", "r²SCAN+rVV10": -1.99, "CCSD(T) on a cluster": -2.2, "HSE06-D3(BJ)": -2.22, "rev-vdW-DF2": -1.57, "RPBE": -0.78, "ωB97M-V on a cluster": -2.18}, {"member": "Si₂H₆(g) → Si₂H₅* + H*", "r²SCAN+rVV10": -1.77, "HSE06-D3(BJ)": -1.96, "rev-vdW-DF2": -1.36, "RPBE": -0.78}, {"member": "Si₃H₈(g) → SiH(SiH₃)₂* + H*", "r²SCAN+rVV10": -1.84, "HSE06-D3(BJ)": -2.07, "rev-vdW-DF2": -1.42, "RPBE": -0.64, "ωB97M-V on a cluster": -1.99}, {"member": "Si₃H₈(g) → Si₂H₅* + SiH₃*", "r²SCAN+rVV10": -2.06, "HSE06-D3(BJ)": -2.34, "rev-vdW-DF2": -1.65, "RPBE": -0.7}, {"member": "Si₃H₈(g) → Si₃H₇* + H*", "note": "Its own record lists a doubt.", "r²SCAN+rVV10": -1.81, "HSE06-D3(BJ)": -2.05, "rev-vdW-DF2": -1.41, "RPBE": -0.69, "ωB97M-V on a cluster": -1.97}, {"member": "Si₄H₁₀(g) → Si₂H₅* + Si₂H₅*", "r²SCAN+rVV10": -2.06, "HSE06-D3(BJ)": -2.42, "rev-vdW-DF2": -1.65, "RPBE": -0.45, "ωB97M-V on a cluster": -2.35}, {"member": "SnCl₄(g) → SnCl₃* + Cl*", "r²SCAN+rVV10": -2.43, "HSE06-D3(BJ)": -2.69, "rev-vdW-DF2": -2.11, "RPBE": -1.09, "ωB97M-V on a cluster": -2.6}, {"member": "SnH₄(g) → SnH₃* + H*", "r²SCAN+rVV10": -2.0, "CCSD(T) on a cluster": -2.16, "HSE06-D3(BJ)": -2.16, "rev-vdW-DF2": -1.57, "RPBE": -1.08, "ωB97M-V on a cluster": -2.12}], "agreement": {"margin": 0.03, "all methods but RPBE and ωB97M-V on a cluster and CCSD(T) on a cluster": {"on_each_member's_sign": {"agree": 59, "disagree": 0}, "on_each_pair's_order": {"agree": 1510, "disagree": 43, "too_close_to_tell": 158}}, "all methods": {"on_each_member's_sign": {"agree": 55, "disagree": 3, "too_close_to_tell": 1}, "on_each_pair's_order": {"agree": 1156, "disagree": 377, "too_close_to_tell": 178}}, "HSE06-D3(BJ) against r²SCAN+rVV10": {"on_each_member's_sign": {"agree": 59, "disagree": 0}, "on_each_pair's_order": {"agree": 1522, "disagree": 36, "too_close_to_tell": 153}, "mean_difference": -0.191, "mean_absolute_difference_as_percent_of_the_mean_size": 10.9, "mean_absolute_difference_in_changes_between_members_as_percent_of_their_mean_size": 22.5}, "rev-vdW-DF2 against r²SCAN+rVV10": {"on_each_member's_sign": {"agree": 59, "disagree": 0}, "on_each_pair's_order": {"agree": 1573, "disagree": 1, "too_close_to_tell": 137}, "mean_difference": 0.391, "mean_absolute_difference_as_percent_of_the_mean_size": 21.5, "mean_absolute_difference_in_changes_between_members_as_percent_of_their_mean_size": 9.1}, "RPBE against r²SCAN+rVV10": {"on_each_member's_sign": {"agree": 55, "disagree": 3, "too_close_to_tell": 1}, "on_each_pair's_order": {"agree": 1249, "disagree": 275, "too_close_to_tell": 187}, "mean_difference": 1.14, "mean_absolute_difference_as_percent_of_the_mean_size": 62.9, "mean_absolute_difference_in_changes_between_members_as_percent_of_their_mean_size": 65.0}, "ωB97M-V on a cluster against r²SCAN+rVV10": {"on_each_member's_sign": {"agree": 37, "disagree": 0}, "on_each_pair's_order": {"agree": 609, "disagree": 5, "too_close_to_tell": 52}, "mean_difference": -0.122, "mean_absolute_difference_as_percent_of_the_mean_size": 7.0, "mean_absolute_difference_in_changes_between_members_as_percent_of_their_mean_size": 15.6}, "CCSD(T) on a cluster against r²SCAN+rVV10": {"on_each_member's_sign": {"agree": 15, "disagree": 0}, "on_each_pair's_order": {"agree": 93, "disagree": 1, "too_close_to_tell": 11}, "mean_difference": -0.0973, "mean_absolute_difference_as_percent_of_the_mean_size": 6.2, "mean_absolute_difference_in_changes_between_members_as_percent_of_their_mean_size": 26.7}}}]}